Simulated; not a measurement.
{"material": "Pb in Cu at 700 K", "family": "solutes at the grain boundaries of a chip's metals", "design": {"metal": "Cu", "solute": "Pb", "kelvin": 700}, "subject": "A solute's segregation to high-angle grain boundaries of a metal", "method": "The DFT code: r²SCAN with PAW at 420 eV and Gaussian smearing of 0.2 eV, extrapolated to none, with spin where the host is Ni, and a starting spin on solutes that may keep one. One solute lies in a cube of 108 atoms, or at one of three high-angle boundaries in a periodic bicrystal of 88 to 100. The learned potential PET-OMat (or PET-MAD, for O and F in Ni) picks up to four sites at each, and DFT relaxes them. The boundaries' widths, the harmonic vibrations and the thermal expansion come from such a potential. White and Coghlan's isotherm combines the sites. Each energy is corrected, from DFT's stress, for the strain that the cell would release if the grain could swell or the boundary widen. The boundary's stiffness is the potential's.", "check_against_measurements": {"summary": "Fourteen pairs, eleven in Cu or Ni and one each in Al, Pt and Nb, were compared with tracer diffusion, Auger spectra, microanalysis and boundary energies (among them Divinski and co-workers' on Ag, Bi, Ge and Ni in Cu), whose methods can differ by 0.3 eV, and by 0.9 for Fe in Cu. The change between two solutes, which was tested only in Cu and Ni, was 0.28 eV off, against 0.46 for predicting no change (in Cu alone, 0.27 against 0.34), with 17 of 18 large changes in the right direction, and our values were on average 0.2 eV too strong, and up to 0.5, or 0.7 for Co in Nb, a metal that isn't offered because one of our boundaries in it is unsound. The measured values were about 0.6 of ours, so the error grows with the strength, and none stronger than −1.1 eV was checked outside Fe. In Fe, which isn't offered, ten pairs did worse than predicting no change (0.55 against 0.35). Six more pairs, whose measurements are probably only bounds, came out 0.2 to 0.7 eV stronger than those, and nothing checks a solute in Ag, the deepest site or the added volume. The clean boundaries' energies, which the reports print, failed a check against hot metals (0.92 J/m² in Cu, against 0.63).", "properties": {"free energy of segregation to the boundaries": {"bar": "missed, with an error in a change of 0.28 eV on the fourteen pairs that we picked after seeing the measurements and before calculating, which is just at the bar and beats the 0.46 of predicting no change, and of 0.47 eV, with 12 of 18 large changes in the right direction, under the rules as first written, where predicting no change gives 0.39", "least_change_taken_as_resolved": "0.55 eV"}}, "failed": {"a clean boundary's energy": "an error in a change of 0.60 in the logarithm, against a bar of 0.30 and 0.50 for predicting no change"}}, "limits": "Three ordered boundaries stand for a polycrystal's. The sites fill independently, so solutes neither attract nor repel one another, beyond their own images 7 to 10 Å away. Whether the solute would dissolve or precipitate isn't tested. A site is set aside if the boundary rebuilds around it and stays so without the solute. In the small cell one grain can slide about 1 Å towards a solute. Such sites are kept, and their number is rough. A solute with no preference comes out near −0.05 eV, since the sites that are counted can make several monolayers. A solute with spin starts from one state in each cell, and no lower one is sought. In test cells of non-magnetic metals, of which only Cu's had a grain boundary, other starts lowered none by more than 0.13 eV, except Co in Au (0.7 eV).", "values": [{"property": "volume that one dissolved atom adds", "value": 14.297, "unit": "Å³"}, {"property": "free energy of segregation to the boundaries", "value": -0.864, "unit": "eV"}, {"property": "segregation energy at the deepest site that was calculated", "value": -1.33, "unit": "eV"}], "free_energy_of_segregation_eV_by_kelvin": {"400": -0.914, "500": -0.897, "600": -0.881, "700": -0.864, "800": -0.847, "900": -0.83}, "report": "Cu is fcc here, with a = 3.577 Å and a bulk modulus of 163 GPa.\nIn the grain, Pb (in place of one Cu, 12 neighbours at 2.65 Å and the next at 3.59) changes the volume by +14.30 Å³, or +125% of one Cu atom's. The learned potential PET-OMat relaxed that cell, and r²SCAN's forces on it were too small to ask for a further step.\nThe energy to move one Pb from the grain to each site, without vibrations, so that a negative one attracts it. The learned potential PET-OMat picked and first relaxed these sites, and r²SCAN in the DFT code relaxed them further wherever its forces asked for that. A site's number names a place in that clean boundary, and is the same for every solute in this metal. Its count can take in other sites that are nearly alike.\n  Σ5(210) tilt, clean 1.04 J/m² at 0 K:\n    -1.33 eV, counted as 7.0 sites/nm² (in place of one Cu, 0.0 Å from site 3, 12 neighbours at 2.73–2.78 Å and the next at 3.55)\n    -0.98 eV, counted as 14.0 sites/nm² (in place of one Cu, 0.5 Å from site 2, 15 neighbours at 2.59–3.22 Å and the next at 3.61)\n    -0.81 eV, counted as 14.0 sites/nm² (in place of one Cu, 0.3 Å from site 1, with like sites only 2.27 Å apart, 10 neighbours at 2.42–2.89 Å and the next at 3.36)\n  Σ9(221) tilt, clean 0.86 J/m² at 0 K:\n    -0.56 eV, counted as 5.2 sites/nm² (in place of one Cu, 0.3 Å from site 3, with like sites only 2.53 Å apart, 11 neighbours at 2.49–2.85 Å and the next at 3.28)\n    -0.55 eV, counted as 10.4 sites/nm² (in place of one Cu, 0.3 Å from site 5, with like sites only 2.53 Å apart, 13 neighbours at 2.60–3.20 Å and the next at 3.73)\n    -0.55 eV, counted as 5.2 sites/nm² (in place of one Cu, 0.3 Å from site 4, with like sites only 2.53 Å apart, 11 neighbours at 2.49–2.87 Å and the next at 3.27)\n    Sites set aside, since the metal stayed rebuilt in the potential once the solute was gone: 1.\n  Σ5(100) twist, clean 0.87 J/m² at 0 K:\n    -1.01 eV, counted as 6.3 sites/nm² (in place of one Cu, 0.0 Å from site 2, 12 neighbours at 2.72–2.75 Å and the next at 3.49)\n    -1.00 eV, counted as 6.3 sites/nm² (in place of one Cu, 0.2 Å from site 4, 12 neighbours at 2.72–2.74 Å and the next at 3.50)\n    Sites set aside, since the metal stayed rebuilt in the potential once the solute was gone: 1.\nTo the three boundaries together, at 700 K and a quarter of a monolayer, the free energy of segregation is -0.86 eV. It would be -0.99 without the vibrations and thermal expansion, which are the learned potential's, on the structures that it relaxed.", "cells": [{"cell": "clean grain", "dft_version": "0.2.0", "k_mesh": [6, 6, 6], "energy_eV": -716173.368090774, "stress_GPa": [[-0.0239, 0.0, -0.0], [0.0, -0.0239, -0.0], [-0.0, -0.0, -0.0239]], "total_site_moment_bohr_magnetons": 0.0, "start_made_by": "the ideal lattice", "start_angstrom": {"symbols": ["Cu", "Cu", "Cu", "Cu", "Cu", "Cu", "Cu", "Cu", "Cu", "Cu", "Cu", "Cu", "Cu", "Cu", "Cu", "Cu", "Cu", "Cu", "Cu", "Cu", "Cu", "Cu", "Cu", "Cu", "Cu", "Cu", "Cu", "Cu", "Cu", "Cu", "Cu", "Cu", "Cu", "Cu", "Cu", "Cu", "Cu", "Cu", "Cu", "Cu", "Cu", "Cu", "Cu", "Cu", "Cu", "Cu", "Cu", "Cu", "Cu", "Cu", "Cu", "Cu", "Cu", "Cu", "Cu", "Cu", "Cu", "Cu", "Cu", "Cu", "Cu", "Cu", "Cu", "Cu", "Cu", "Cu", "Cu", "Cu", "Cu", "Cu", "Cu", "Cu", "Cu", "Cu", "Cu", "Cu", "Cu", "Cu", "Cu", "Cu", "Cu", "Cu", "Cu", "Cu", "Cu", "Cu", "Cu", "Cu", "Cu", "Cu", "Cu", "Cu", "Cu", "Cu", "Cu", "Cu", "Cu", "Cu", "Cu", "Cu", "Cu", "Cu", "Cu", "Cu", "Cu", "Cu", "Cu", "Cu"], "cell": [[10.7304, 0.0, 0.0], [0.0, 10.7304, 0.0], [0.0, 0.0, 10.7304]], "positions": [[0.0, 0.0, 0.0], [0.0, 1.7884, 1.7884], [1.7884, 0.0, 1.7884], [1.7884, 1.7884, 0.0], [0.0, 0.0, 3.5768], [0.0, 1.7884, 5.3652], [1.7884, 0.0, 5.3652], [1.7884, 1.7884, 3.5768], [0.0, 0.0, 7.1536], [0.0, 1.7884, 8.942], [1.7884, 0.0, 8.942], [1.7884, 1.7884, 7.1536], [0.0, 3.5768, 0.0], [0.0, 5.3652, 1.7884], [1.7884, 3.5768, 1.7884], [1.7884, 5.3652, 0.0], [0.0, 3.5768, 3.5768], [0.0, 5.3652, 5.3652], [1.7884, 3.5768, 5.3652], [1.7884, 5.3652, 3.5768], [0.0, 3.5768, 7.1536], [0.0, 5.3652, 8.942], [1.7884, 3.5768, 8.942], [1.7884, 5.3652, 7.1536], [0.0, 7.1536, 0.0], [0.0, 8.942, 1.7884], [1.7884, 7.1536, 1.7884], [1.7884, 8.942, 0.0], [0.0, 7.1536, 3.5768], [0.0, 8.942, 5.3652], [1.7884, 7.1536, 5.3652], [1.7884, 8.942, 3.5768], [0.0, 7.1536, 7.1536], [0.0, 8.942, 8.942], [1.7884, 7.1536, 8.942], [1.7884, 8.942, 7.1536], [3.5768, 0.0, 0.0], [3.5768, 1.7884, 1.7884], [5.3652, 0.0, 1.7884], [5.3652, 1.7884, 0.0], [3.5768, 0.0, 3.5768], [3.5768, 1.7884, 5.3652], [5.3652, 0.0, 5.3652], [5.3652, 1.7884, 3.5768], [3.5768, 0.0, 7.1536], [3.5768, 1.7884, 8.942], [5.3652, 0.0, 8.942], [5.3652, 1.7884, 7.1536], [3.5768, 3.5768, 0.0], [3.5768, 5.3652, 1.7884], [5.3652, 3.5768, 1.7884], [5.3652, 5.3652, 0.0], [3.5768, 3.5768, 3.5768], [3.5768, 5.3652, 5.3652], [5.3652, 3.5768, 5.3652], [5.3652, 5.3652, 3.5768], [3.5768, 3.5768, 7.1536], [3.5768, 5.3652, 8.942], [5.3652, 3.5768, 8.942], [5.3652, 5.3652, 7.1536], [3.5768, 7.1536, 0.0], [3.5768, 8.942, 1.7884], [5.3652, 7.1536, 1.7884], [5.3652, 8.942, 0.0], [3.5768, 7.1536, 3.5768], [3.5768, 8.942, 5.3652], [5.3652, 7.1536, 5.3652], [5.3652, 8.942, 3.5768], [3.5768, 7.1536, 7.1536], [3.5768, 8.942, 8.942], [5.3652, 7.1536, 8.942], [5.3652, 8.942, 7.1536], [7.1536, 0.0, 0.0], [7.1536, 1.7884, 1.7884], [8.942, 0.0, 1.7884], [8.942, 1.7884, 0.0], [7.1536, 0.0, 3.5768], [7.1536, 1.7884, 5.3652], [8.942, 0.0, 5.3652], [8.942, 1.7884, 3.5768], [7.1536, 0.0, 7.1536], [7.1536, 1.7884, 8.942], [8.942, 0.0, 8.942], [8.942, 1.7884, 7.1536], [7.1536, 3.5768, 0.0], [7.1536, 5.3652, 1.7884], [8.942, 3.5768, 1.7884], [8.942, 5.3652, 0.0], [7.1536, 3.5768, 3.5768], [7.1536, 5.3652, 5.3652], [8.942, 3.5768, 5.3652], [8.942, 5.3652, 3.5768], [7.1536, 3.5768, 7.1536], [7.1536, 5.3652, 8.942], [8.942, 3.5768, 8.942], [8.942, 5.3652, 7.1536], [7.1536, 7.1536, 0.0], [7.1536, 8.942, 1.7884], [8.942, 7.1536, 1.7884], [8.942, 8.942, 0.0], [7.1536, 7.1536, 3.5768], [7.1536, 8.942, 5.3652], [8.942, 7.1536, 5.3652], [8.942, 8.942, 3.5768], [7.1536, 7.1536, 7.1536], [7.1536, 8.942, 8.942], [8.942, 7.1536, 8.942], [8.942, 8.942, 7.1536]]}, "relaxed_by_dft_angstrom": {"symbols": ["Cu", "Cu", "Cu", "Cu", "Cu", "Cu", "Cu", "Cu", "Cu", "Cu", "Cu", "Cu", "Cu", "Cu", "Cu", "Cu", "Cu", "Cu", "Cu", "Cu", "Cu", "Cu", "Cu", "Cu", "Cu", "Cu", "Cu", "Cu", "Cu", "Cu", "Cu", "Cu", "Cu", "Cu", "Cu", "Cu", "Cu", "Cu", "Cu", "Cu", "Cu", "Cu", "Cu", "Cu", "Cu", "Cu", "Cu", "Cu", "Cu", "Cu", "Cu", "Cu", "Cu", "Cu", "Cu", "Cu", "Cu", "Cu", "Cu", "Cu", "Cu", "Cu", "Cu", "Cu", "Cu", "Cu", "Cu", "Cu", "Cu", "Cu", "Cu", "Cu", "Cu", "Cu", "Cu", "Cu", "Cu", "Cu", "Cu", "Cu", "Cu", "Cu", "Cu", "Cu", "Cu", "Cu", "Cu", "Cu", "Cu", "Cu", "Cu", "Cu", "Cu", "Cu", "Cu", "Cu", "Cu", "Cu", "Cu", "Cu", "Cu", "Cu", "Cu", "Cu", "Cu", "Cu", "Cu", "Cu"], "cell": [[10.7304, 0.0, 0.0], [0.0, 10.7304, 0.0], [0.0, 0.0, 10.7304]], "positions": [[-0.0, -0.0, -0.0], [-0.0, 1.7884, 1.7884], [1.7884, -0.0, 1.7884], [1.7884, 1.7884, -0.0], [-0.0, -0.0, 3.5768], [-0.0, 1.7884, 5.3652], [1.7884, -0.0, 5.3652], [1.7884, 1.7884, 3.5768], [-0.0, -0.0, 7.1536], [-0.0, 1.7884, 8.942], [1.7884, -0.0, 8.942], [1.7884, 1.7884, 7.1536], [-0.0, 3.5768, -0.0], [-0.0, 5.3652, 1.7884], [1.7884, 3.5768, 1.7884], [1.7884, 5.3652, -0.0], [-0.0, 3.5768, 3.5768], [-0.0, 5.3652, 5.3652], [1.7884, 3.5768, 5.3652], [1.7884, 5.3652, 3.5768], [-0.0, 3.5768, 7.1536], [-0.0, 5.3652, 8.942], [1.7884, 3.5768, 8.942], [1.7884, 5.3652, 7.1536], [-0.0, 7.1536, -0.0], [-0.0, 8.942, 1.7884], [1.7884, 7.1536, 1.7884], [1.7884, 8.942, -0.0], [-0.0, 7.1536, 3.5768], [-0.0, 8.942, 5.3652], [1.7884, 7.1536, 5.3652], [1.7884, 8.942, 3.5768], [-0.0, 7.1536, 7.1536], [-0.0, 8.942, 8.942], [1.7884, 7.1536, 8.942], [1.7884, 8.942, 7.1536], [3.5768, -0.0, -0.0], [3.5768, 1.7884, 1.7884], [5.3652, -0.0, 1.7884], [5.3652, 1.7884, -0.0], [3.5768, -0.0, 3.5768], [3.5768, 1.7884, 5.3652], [5.3652, -0.0, 5.3652], [5.3652, 1.7884, 3.5768], [3.5768, -0.0, 7.1536], [3.5768, 1.7884, 8.942], [5.3652, -0.0, 8.942], [5.3652, 1.7884, 7.1536], [3.5768, 3.5768, -0.0], [3.5768, 5.3652, 1.7884], [5.3652, 3.5768, 1.7884], [5.3652, 5.3652, -0.0], [3.5768, 3.5768, 3.5768], [3.5768, 5.3652, 5.3652], [5.3652, 3.5768, 5.3652], [5.3652, 5.3652, 3.5768], [3.5768, 3.5768, 7.1536], [3.5768, 5.3652, 8.942], [5.3652, 3.5768, 8.942], [5.3652, 5.3652, 7.1536], [3.5768, 7.1536, -0.0], [3.5768, 8.942, 1.7884], [5.3652, 7.1536, 1.7884], [5.3652, 8.942, -0.0], [3.5768, 7.1536, 3.5768], [3.5768, 8.942, 5.3652], [5.3652, 7.1536, 5.3652], [5.3652, 8.942, 3.5768], [3.5768, 7.1536, 7.1536], [3.5768, 8.942, 8.942], [5.3652, 7.1536, 8.942], [5.3652, 8.942, 7.1536], [7.1536, -0.0, -0.0], [7.1536, 1.7884, 1.7884], [8.942, -0.0, 1.7884], [8.942, 1.7884, -0.0], [7.1536, -0.0, 3.5768], [7.1536, 1.7884, 5.3652], [8.942, -0.0, 5.3652], [8.942, 1.7884, 3.5768], [7.1536, -0.0, 7.1536], [7.1536, 1.7884, 8.942], [8.942, -0.0, 8.942], [8.942, 1.7884, 7.1536], [7.1536, 3.5768, -0.0], [7.1536, 5.3652, 1.7884], [8.942, 3.5768, 1.7884], [8.942, 5.3652, -0.0], [7.1536, 3.5768, 3.5768], [7.1536, 5.3652, 5.3652], [8.942, 3.5768, 5.3652], [8.942, 5.3652, 3.5768], [7.1536, 3.5768, 7.1536], [7.1536, 5.3652, 8.942], [8.942, 3.5768, 8.942], [8.942, 5.3652, 7.1536], [7.1536, 7.1536, -0.0], [7.1536, 8.942, 1.7884], [8.942, 7.1536, 1.7884], [8.942, 8.942, -0.0], [7.1536, 7.1536, 3.5768], [7.1536, 8.942, 5.3652], [8.942, 7.1536, 5.3652], [8.942, 8.942, 3.5768], [7.1536, 7.1536, 7.1536], [7.1536, 8.942, 8.942], [8.942, 7.1536, 8.942], [8.942, 8.942, 7.1536]]}}, {"cell": "grain with one Pb", "site": "in place of one Cu, 12 neighbours at 2.65 Å and the next at 3.59", "energy_from_the_grain_eV": 0.0, "k_mesh": [6, 6, 6], "energy_eV": -721461.3502761393, "stress_GPa": [[-1.9124, 0.0, 0.0], [0.0, -1.9124, -0.0], [0.0, -0.0, -1.9124]], "total_site_moment_bohr_magnetons": 0.0, "start_made_by": "relaxation in the learned potential PET-OMat", "start_angstrom": {"symbols": ["Pb", "Cu", "Cu", "Cu", "Cu", "Cu", "Cu", "Cu", "Cu", "Cu", "Cu", "Cu", "Cu", "Cu", "Cu", "Cu", "Cu", "Cu", "Cu", "Cu", "Cu", "Cu", "Cu", "Cu", "Cu", "Cu", "Cu", "Cu", "Cu", "Cu", "Cu", "Cu", "Cu", "Cu", "Cu", "Cu", "Cu", "Cu", "Cu", "Cu", "Cu", "Cu", "Cu", "Cu", "Cu", "Cu", "Cu", "Cu", "Cu", "Cu", "Cu", "Cu", "Cu", "Cu", "Cu", "Cu", "Cu", "Cu", "Cu", "Cu", "Cu", "Cu", "Cu", "Cu", "Cu", "Cu", "Cu", "Cu", "Cu", "Cu", "Cu", "Cu", "Cu", "Cu", "Cu", "Cu", "Cu", "Cu", "Cu", "Cu", "Cu", "Cu", "Cu", "Cu", "Cu", "Cu", "Cu", "Cu", "Cu", "Cu", "Cu", "Cu", "Cu", "Cu", "Cu", "Cu", "Cu", "Cu", "Cu", "Cu", "Cu", "Cu", "Cu", "Cu", "Cu", "Cu", "Cu", "Cu"], "cell": [[10.7304, 0.0, 0.0], [0.0, 10.7304, 0.0], [0.0, 0.0, 10.7304]], "positions": [[0.001142, 0.002503, 0.005775], [0.001142, 1.876816, 1.880088], [1.875455, 0.002503, 1.880088], [1.875455, 1.876816, 0.005775], [0.001142, 0.002503, 3.598922], [0.001142, 1.79776, 5.370975], [1.796399, 0.002503, 5.370975], [1.804184, 1.805546, 3.604921], [0.001142, 0.002503, 7.143028], [0.001142, 1.876816, 8.861862], [1.875455, 0.002503, 8.861862], [1.804184, 1.805546, 7.137029], [0.001142, 3.59565, 0.005775], [0.001142, 5.367703, 1.801032], [1.804184, 3.601649, 1.808818], [1.796399, 5.367703, 0.005775], [0.001142, 3.606721, 3.609994], [0.001142, 5.367703, 5.370975], [1.798729, 3.588179, 5.370975], [1.798729, 5.367703, 3.591451], [0.001142, 3.606721, 7.131957], [0.001142, 5.367703, 8.940918], [1.804184, 3.601649, 8.933132], [1.798729, 5.367703, 7.1505], [0.001142, 7.139756, 0.005775], [0.001142, 8.85859, 1.880088], [1.804184, 7.133757, 1.808818], [1.875455, 8.85859, 0.005775], [0.001142, 7.128685, 3.609994], [0.001142, 8.937646, 5.370975], [1.798729, 7.147227, 5.370975], [1.804184, 8.92986, 3.604921], [0.001142, 7.128685, 7.131957], [0.001142, 8.85859, 8.861862], [1.804184, 7.133757, 8.933132], [1.804184, 8.92986, 7.137029], [3.594289, 0.002503, 0.005775], [3.600288, 1.805546, 1.808818], [5.366342, 0.002503, 1.801032], [5.366342, 1.79776, 0.005775], [3.60536, 0.002503, 3.609994], [3.586817, 1.800091, 5.370975], [5.366342, 0.002503, 5.370975], [5.366342, 1.800091, 3.591451], [3.60536, 0.002503, 7.131957], [3.600288, 1.805546, 8.933132], [5.366342, 0.002503, 8.940918], [5.366342, 1.800091, 7.1505], [3.60536, 3.606721, 0.005775], [3.586817, 5.367703, 1.803363], [5.366342, 3.588179, 1.803363], [5.366342, 5.367703, 0.005775], [3.585931, 3.587292, 3.590564], [3.584323, 5.367703, 5.370975], [5.366342, 3.585684, 5.370975], [5.366342, 5.367703, 3.588957], [3.585931, 3.587292, 7.151386], [3.586817, 5.367703, 8.938588], [5.366342, 3.588179, 8.938588], [5.366342, 5.367703, 7.152994], [3.60536, 7.128685, 0.005775], [3.600288, 8.92986, 1.808818], [5.366342, 7.147227, 1.803363], [5.366342, 8.937646, 0.005775], [3.585931, 7.148114, 3.590564], [3.586817, 8.935315, 5.370975], [5.366342, 7.149722, 5.370975], [5.366342, 8.935315, 3.591451], [3.585931, 7.148114, 7.151386], [3.600288, 8.92986, 8.933132], [5.366342, 7.147227, 8.938588], [5.366342, 8.935315, 7.1505], [7.138394, 0.002503, 0.005775], [7.132395, 1.805546, 1.808818], [8.857228, 0.002503, 1.880088], [8.857228, 1.876816, 0.005775], [7.127323, 0.002503, 3.609994], [7.145866, 1.800091, 5.370975], [8.936284, 0.002503, 5.370975], [8.928499, 1.805546, 3.604921], [7.127323, 0.002503, 7.131957], [7.132395, 1.805546, 8.933132], [8.857228, 0.002503, 8.861862], [8.928499, 1.805546, 7.137029], [7.127323, 3.606721, 0.005775], [7.145866, 5.367703, 1.803363], [8.928499, 3.601649, 1.808818], [8.936284, 5.367703, 0.005775], [7.146752, 3.587292, 3.590564], [7.14836, 5.367703, 5.370975], [8.933954, 3.588179, 5.370975], [8.933954, 5.367703, 3.591451], [7.146752, 3.587292, 7.151386], [7.145866, 5.367703, 8.938588], [8.928499, 3.601649, 8.933132], [8.933954, 5.367703, 7.1505], [7.127323, 7.128685, 0.005775], [7.132395, 8.92986, 1.808818], [8.928499, 7.133757, 1.808818], [8.857228, 8.85859, 0.005775], [7.146752, 7.148114, 3.590564], [7.145866, 8.935315, 5.370975], [8.933954, 7.147227, 5.370975], [8.928499, 8.92986, 3.604921], [7.146752, 7.148114, 7.151386], [7.132395, 8.92986, 8.933132], [8.928499, 7.133757, 8.933132], [8.928499, 8.92986, 7.137029]]}, "relaxed_by_dft_angstrom": {"symbols": ["Pb", "Cu", "Cu", "Cu", "Cu", "Cu", "Cu", "Cu", "Cu", "Cu", "Cu", "Cu", "Cu", "Cu", "Cu", "Cu", "Cu", "Cu", "Cu", "Cu", "Cu", "Cu", "Cu", "Cu", "Cu", "Cu", "Cu", "Cu", "Cu", "Cu", "Cu", "Cu", "Cu", "Cu", "Cu", "Cu", "Cu", "Cu", "Cu", "Cu", "Cu", "Cu", "Cu", "Cu", "Cu", "Cu", "Cu", "Cu", "Cu", "Cu", "Cu", "Cu", "Cu", "Cu", "Cu", "Cu", "Cu", "Cu", "Cu", "Cu", "Cu", "Cu", "Cu", "Cu", "Cu", "Cu", "Cu", "Cu", "Cu", "Cu", "Cu", "Cu", "Cu", "Cu", "Cu", "Cu", "Cu", "Cu", "Cu", "Cu", "Cu", "Cu", "Cu", "Cu", "Cu", "Cu", "Cu", "Cu", "Cu", "Cu", "Cu", "Cu", "Cu", "Cu", "Cu", "Cu", "Cu", "Cu", "Cu", "Cu", "Cu", "Cu", "Cu", "Cu", "Cu", "Cu", "Cu", "Cu"], "cell": [[10.7304, 0.0, 0.0], [0.0, 10.7304, 0.0], [0.0, 0.0, 10.7304]], "positions": [[0.001142, 0.002503, 0.005775], [0.001142, 1.876816, 1.880088], [1.875455, 0.002503, 1.880088], [1.875455, 1.876816, 0.005775], [0.001142, 0.002503, 3.598922], [0.001142, 1.79776, 5.370975], [1.796399, 0.002503, 5.370975], [1.804184, 1.805546, 3.604921], [0.001142, 0.002503, 7.143028], [0.001142, 1.876816, 8.861862], [1.875455, 0.002503, 8.861862], [1.804184, 1.805546, 7.137029], [0.001142, 3.59565, 0.005775], [0.001142, 5.367703, 1.801032], [1.804184, 3.601649, 1.808818], [1.796399, 5.367703, 0.005775], [0.001142, 3.606721, 3.609993], [0.001142, 5.367703, 5.370975], [1.798729, 3.588179, 5.370975], [1.798729, 5.367703, 3.591451], [0.001142, 3.606721, 7.131957], [0.001142, 5.367703, 8.940918], [1.804184, 3.601649, 8.933132], [1.798729, 5.367703, 7.150499], [0.001142, 7.139756, 0.005775], [0.001142, 8.85859, 1.880088], [1.804184, 7.133757, 1.808818], [1.875455, 8.85859, 0.005775], [0.001142, 7.128685, 3.609993], [0.001142, 8.937646, 5.370975], [1.798729, 7.147227, 5.370975], [1.804184, 8.92986, 3.604921], [0.001142, 7.128685, 7.131957], [0.001142, 8.85859, 8.861862], [1.804184, 7.133757, 8.933132], [1.804184, 8.92986, 7.137029], [3.594289, 0.002503, 0.005775], [3.600288, 1.805546, 1.808818], [5.366342, 0.002503, 1.801032], [5.366342, 1.79776, 0.005775], [3.60536, 0.002503, 3.609993], [3.586817, 1.800091, 5.370975], [5.366342, 0.002503, 5.370975], [5.366342, 1.800091, 3.591451], [3.60536, 0.002503, 7.131957], [3.600288, 1.805546, 8.933132], [5.366342, 0.002503, 8.940918], [5.366342, 1.800091, 7.150499], [3.60536, 3.606721, 0.005775], [3.586817, 5.367703, 1.803363], [5.366342, 3.588179, 1.803363], [5.366342, 5.367703, 0.005775], [3.585931, 3.587292, 3.590564], [3.584323, 5.367703, 5.370975], [5.366342, 3.585684, 5.370975], [5.366342, 5.367703, 3.588956], [3.585931, 3.587292, 7.151386], [3.586817, 5.367703, 8.938587], [5.366342, 3.588179, 8.938587], [5.366342, 5.367703, 7.152994], [3.60536, 7.128685, 0.005775], [3.600288, 8.92986, 1.808818], [5.366342, 7.147227, 1.803363], [5.366342, 8.937646, 0.005775], [3.585931, 7.148114, 3.590564], [3.586817, 8.935315, 5.370975], [5.366342, 7.149722, 5.370975], [5.366342, 8.935315, 3.591451], [3.585931, 7.148114, 7.151386], [3.600288, 8.92986, 8.933132], [5.366342, 7.147227, 8.938587], [5.366342, 8.935315, 7.150499], [7.138394, 0.002503, 0.005775], [7.132396, 1.805546, 1.808818], [8.857228, 0.002503, 1.880088], [8.857228, 1.876816, 0.005775], [7.127323, 0.002503, 3.609993], [7.145866, 1.800091, 5.370975], [8.936284, 0.002503, 5.370975], [8.928499, 1.805546, 3.604921], [7.127323, 0.002503, 7.131957], [7.132396, 1.805546, 8.933132], [8.857228, 0.002503, 8.861862], [8.928499, 1.805546, 7.137029], [7.127323, 3.606721, 0.005775], [7.145866, 5.367703, 1.803363], [8.928499, 3.601649, 1.808818], [8.936284, 5.367703, 0.005775], [7.146752, 3.587292, 3.590564], [7.14836, 5.367703, 5.370975], [8.933954, 3.588179, 5.370975], [8.933954, 5.367703, 3.591451], [7.146752, 3.587292, 7.151386], [7.145866, 5.367703, 8.938587], [8.928499, 3.601649, 8.933132], [8.933954, 5.367703, 7.150499], [7.127323, 7.128685, 0.005775], [7.132396, 8.92986, 1.808818], [8.928499, 7.133757, 1.808818], [8.857228, 8.85859, 0.005775], [7.146752, 7.148114, 3.590564], [7.145866, 8.935315, 5.370975], [8.933954, 7.147227, 5.370975], [8.928499, 8.92986, 3.604921], [7.146752, 7.148114, 7.151386], [7.132396, 8.92986, 8.933132], [8.928499, 7.133757, 8.933132], [8.928499, 8.92986, 7.137029]]}}, {"cell": "clean Σ5(210) tilt boundary", "dft_version": "0.2.0", "k_mesh": [5, 4, 2], "energy_eV": -583541.2245810655, "stress_GPa": [[1.6863, 0.0022, -0.0422], [0.0022, 2.2322, -0.0148], [-0.0422, -0.0148, 0.4077]], "total_site_moment_bohr_magnetons": 0.0, "start_made_by": "relaxation in the learned potential PET-OMat", "start_angstrom": {"symbols": ["Cu", "Cu", "Cu", "Cu", "Cu", "Cu", "Cu", "Cu", "Cu", "Cu", "Cu", "Cu", "Cu", "Cu", "Cu", "Cu", "Cu", "Cu", "Cu", "Cu", "Cu", "Cu", "Cu", "Cu", "Cu", "Cu", "Cu", "Cu", "Cu", "Cu", "Cu", "Cu", "Cu", "Cu", "Cu", "Cu", "Cu", "Cu", "Cu", "Cu", "Cu", "Cu", "Cu", "Cu", "Cu", "Cu", "Cu", "Cu", "Cu", "Cu", "Cu", "Cu", "Cu", "Cu", "Cu", "Cu", "Cu", "Cu", "Cu", "Cu", "Cu", "Cu", "Cu", "Cu", "Cu", "Cu", "Cu", "Cu", "Cu", "Cu", "Cu", "Cu", "Cu", "Cu", "Cu", "Cu", "Cu", "Cu", "Cu", "Cu", "Cu", "Cu", "Cu", "Cu", "Cu", "Cu", "Cu", "Cu"], "cell": [[7.1536, 0.0, 0.0], [0.0, 7.997968, -0.0], [1.758593, 0.866447, 18.300013]], "positions": [[3.562939, 0.94351, 14.136372], [5.345896, 2.512504, 15.267033], [3.558247, 4.099285, 15.811182], [3.557075, 1.659672, 16.693875], [5.344671, 3.305756, 17.542357], [7.162472, 0.019972, 0.011272], [1.796867, 1.599619, 0.7802], [3.584463, 3.245703, 1.628682], [3.583291, 0.806091, 2.511375], [1.795642, 2.392871, 3.055524], [1.790199, 7.960849, 4.186185], [5.35631, 2.478692, 12.999108], [3.5673, 4.066663, 12.468196], [3.568505, 1.630725, 11.571535], [5.35801, 3.269943, 10.727348], [1.781552, 0.850951, 9.980081], [3.570769, 2.452688, 9.161279], [5.359986, 4.054424, 8.342476], [1.783528, 1.635432, 7.595209], [3.573033, 3.27465, 6.751022], [3.574239, 0.838712, 5.854361], [1.785228, 2.426683, 5.32345], [5.351339, 4.942494, 14.136372], [7.134296, 6.511488, 15.267033], [5.346647, 8.098268, 15.811182], [5.345475, 5.658656, 16.693875], [7.133071, 7.30474, 17.542357], [1.797272, 4.018956, 0.011272], [3.585267, 5.598603, 0.7802], [5.372863, 7.244687, 1.628682], [5.371691, 4.805074, 2.511375], [3.584042, 6.391855, 3.055524], [3.578599, 3.961865, 4.186185], [7.14471, 6.477676, 12.999108], [5.3557, 8.065647, 12.468196], [5.356905, 5.629709, 11.571535], [7.14641, 7.268927, 10.727348], [3.569952, 4.849935, 9.980081], [5.359169, 6.451671, 9.161279], [7.148386, 8.053408, 8.342476], [3.571928, 5.634416, 7.595209], [5.361433, 7.273634, 6.751022], [5.362639, 4.837696, 5.854361], [3.573628, 6.425667, 5.32345], [7.139739, 0.94351, 14.136372], [1.769096, 2.512504, 15.267033], [7.135047, 4.099285, 15.811182], [7.133875, 1.659672, 16.693875], [1.767871, 3.305756, 17.542357], [3.585672, 0.019972, 0.011272], [5.373667, 1.599619, 0.7802], [7.161263, 3.245703, 1.628682], [7.160091, 0.806091, 2.511375], [5.372442, 2.392871, 3.055524], [5.366999, 7.960849, 4.186185], [1.77951, 2.478692, 12.999108], [7.1441, 4.066663, 12.468196], [7.145305, 1.630725, 11.571535], [1.78121, 3.269943, 10.727348], [5.358352, 0.850951, 9.980081], [7.147569, 2.452688, 9.161279], [1.783186, 4.054424, 8.342476], [5.360328, 1.635432, 7.595209], [7.149833, 3.27465, 6.751022], [7.151039, 0.838712, 5.854361], [5.362028, 2.426683, 5.32345], [1.774539, 4.942494, 14.136372], [3.557496, 6.511488, 15.267033], [1.769847, 8.098268, 15.811182], [1.768675, 5.658656, 16.693875], [3.556271, 7.30474, 17.542357], [5.374072, 4.018956, 0.011272], [7.162067, 5.598603, 0.7802], [1.796063, 7.244687, 1.628682], [1.794891, 4.805074, 2.511375], [7.160842, 6.391855, 3.055524], [7.155399, 3.961865, 4.186185], [3.56791, 6.477676, 12.999108], [1.7789, 8.065647, 12.468196], [1.780105, 5.629709, 11.571535], [3.56961, 7.268927, 10.727348], [7.146752, 4.849935, 9.980081], [1.782369, 6.451671, 9.161279], [3.571586, 8.053408, 8.342476], [7.148728, 5.634416, 7.595209], [1.784633, 7.273634, 6.751022], [1.785839, 4.837696, 5.854361], [7.150428, 6.425667, 5.32345]]}, "relaxed_by_dft_angstrom": {"symbols": ["Cu", "Cu", "Cu", "Cu", "Cu", "Cu", "Cu", "Cu", "Cu", "Cu", "Cu", "Cu", "Cu", "Cu", "Cu", "Cu", "Cu", "Cu", "Cu", "Cu", "Cu", "Cu", "Cu", "Cu", "Cu", "Cu", "Cu", "Cu", "Cu", "Cu", "Cu", "Cu", "Cu", "Cu", "Cu", "Cu", "Cu", "Cu", "Cu", "Cu", "Cu", "Cu", "Cu", "Cu", "Cu", "Cu", "Cu", "Cu", "Cu", "Cu", "Cu", "Cu", "Cu", "Cu", "Cu", "Cu", "Cu", "Cu", "Cu", "Cu", "Cu", "Cu", "Cu", "Cu", "Cu", "Cu", "Cu", "Cu", "Cu", "Cu", "Cu", "Cu", "Cu", "Cu", "Cu", "Cu", "Cu", "Cu", "Cu", "Cu", "Cu", "Cu", "Cu", "Cu", "Cu", "Cu", "Cu", "Cu"], "cell": [[7.1536, 0.0, 0.0], [0.0, 7.997968, 0.0], [1.758593, 0.866447, 18.300013]], "positions": [[3.562939, 0.94351, 14.136372], [5.345896, 2.512504, 15.267033], [3.558247, 4.099284, 15.811182], [3.557075, 1.659672, 16.693875], [5.344671, 3.305756, 17.542357], [7.162473, 0.019972, 0.011272], [1.796867, 1.599619, 0.7802], [3.584463, 3.245703, 1.628682], [3.583291, 0.806091, 2.511375], [1.795642, 2.392871, 3.055524], [1.790199, 7.960849, 4.186185], [5.35631, 2.478692, 12.999108], [3.5673, 4.066663, 12.468196], [3.568505, 1.630725, 11.571535], [5.35801, 3.269943, 10.727348], [1.781552, 0.850951, 9.980081], [3.570769, 2.452687, 9.161279], [5.359986, 4.054424, 8.342476], [1.783528, 1.635432, 7.595209], [3.573033, 3.27465, 6.751022], [3.574239, 0.838712, 5.854361], [1.785228, 2.426683, 5.32345], [5.351339, 4.942494, 14.136372], [7.134296, 6.511488, 15.267033], [5.346647, 8.098268, 15.811182], [5.345475, 5.658656, 16.693875], [7.133071, 7.30474, 17.542357], [1.797273, 4.018956, 0.011272], [3.585267, 5.598603, 0.7802], [5.372863, 7.244687, 1.628682], [5.371691, 4.805075, 2.511375], [3.584042, 6.391855, 3.055524], [3.578599, 3.961865, 4.186185], [7.14471, 6.477676, 12.999108], [5.3557, 8.065647, 12.468196], [5.356905, 5.629709, 11.571535], [7.14641, 7.268927, 10.727348], [3.569952, 4.849935, 9.980081], [5.359169, 6.451672, 9.161279], [7.148386, 8.053408, 8.342476], [3.571928, 5.634416, 7.595209], [5.361433, 7.273634, 6.751022], [5.362639, 4.837696, 5.854361], [3.573628, 6.425667, 5.32345], [7.139739, 0.94351, 14.136372], [1.769096, 2.512504, 15.267033], [7.135047, 4.099284, 15.811182], [7.133875, 1.659672, 16.693875], [1.767871, 3.305756, 17.542357], [3.585673, 0.019972, 0.011272], [5.373667, 1.599619, 0.7802], [7.161263, 3.245703, 1.628682], [7.160091, 0.806091, 2.511375], [5.372442, 2.392871, 3.055524], [5.366999, 7.960849, 4.186185], [1.77951, 2.478692, 12.999108], [7.1441, 4.066663, 12.468196], [7.145305, 1.630725, 11.571535], [1.78121, 3.269943, 10.727348], [5.358352, 0.850951, 9.980081], [7.147569, 2.452687, 9.161279], [1.783186, 4.054424, 8.342476], [5.360328, 1.635432, 7.595209], [7.149833, 3.27465, 6.751022], [7.151039, 0.838712, 5.854361], [5.362028, 2.426683, 5.32345], [1.774539, 4.942494, 14.136372], [3.557496, 6.511488, 15.267033], [1.769847, 8.098268, 15.811182], [1.768675, 5.658656, 16.693875], [3.556271, 7.30474, 17.542357], [5.374073, 4.018956, 0.011272], [7.162067, 5.598603, 0.7802], [1.796063, 7.244687, 1.628682], [1.794891, 4.805075, 2.511375], [7.160842, 6.391855, 3.055524], [7.155399, 3.961865, 4.186185], [3.56791, 6.477676, 12.999108], [1.7789, 8.065647, 12.468196], [1.780105, 5.629709, 11.571535], [3.56961, 7.268927, 10.727348], [7.146752, 4.849935, 9.980081], [1.782369, 6.451672, 9.161279], [3.571586, 8.053408, 8.342476], [7.148728, 5.634416, 7.595209], [1.784633, 7.273634, 6.751022], [1.785839, 4.837696, 5.854361], [7.150428, 6.425667, 5.32345]]}}, {"cell": "Σ5(210) tilt boundary with one Pb", "site": "in place of one Cu, 0.0 Å from site 3, 12 neighbours at 2.73–2.78 Å and the next at 3.55", "energy_from_the_grain_eV": -1.33, "k_mesh": [5, 4, 2], "energy_eV": -588830.5278291923, "stress_GPa": [[0.1521, 0.0016, -0.0706], [0.0016, 0.4765, 0.0337], [-0.0706, 0.0337, -1.8786]], "total_site_moment_bohr_magnetons": 0.0, "start_made_by": "relaxation in the learned potential PET-OMat", "start_angstrom": {"symbols": ["Cu", "Cu", "Cu", "Cu", "Cu", "Cu", "Cu", "Cu", "Cu", "Cu", "Cu", "Cu", "Cu", "Cu", "Cu", "Cu", "Cu", "Cu", "Cu", "Cu", "Cu", "Cu", "Cu", "Cu", "Cu", "Cu", "Cu", "Cu", "Cu", "Cu", "Cu", "Cu", "Cu", "Cu", "Cu", "Cu", "Cu", "Cu", "Cu", "Cu", "Cu", "Cu", "Cu", "Cu", "Cu", "Cu", "Cu", "Cu", "Cu", "Cu", "Cu", "Cu", "Cu", "Cu", "Cu", "Cu", "Cu", "Cu", "Cu", "Cu", "Cu", "Cu", "Cu", "Cu", "Cu", "Cu", "Cu", "Cu", "Cu", "Cu", "Cu", "Cu", "Cu", "Cu", "Cu", "Cu", "Pb", "Cu", "Cu", "Cu", "Cu", "Cu", "Cu", "Cu", "Cu", "Cu", "Cu", "Cu"], "cell": [[7.1536, 0.0, 0.0], [0.0, 7.997968, 0.0], [1.758593, 0.866447, 18.300013]], "positions": [[3.56308, 0.93419, 14.139368], [5.346568, 2.49508, 15.257875], [3.558993, 4.087833, 15.763237], [3.553797, 1.656911, 16.670737], [5.344793, 3.306268, 17.49622], [7.162505, 0.034151, -0.006644], [1.801119, 1.60885, 0.742454], [3.583796, 3.247594, 1.541389], [3.582471, 0.776063, 2.447064], [1.889571, 2.37448, 3.03318], [1.806577, 7.990458, 4.190686], [5.355215, 2.463449, 13.008689], [3.567088, 4.052747, 12.49798], [3.568828, 1.613481, 11.6026], [5.358025, 3.264451, 10.767819], [1.779963, 0.845613, 10.023457], [3.570704, 2.446015, 9.224453], [5.360109, 4.055392, 8.420416], [1.787514, 1.637839, 7.649071], [3.572967, 3.267181, 6.850547], [3.574301, 0.798592, 5.929927], [1.879241, 2.395454, 5.360721], [5.351839, 4.942813, 14.130611], [7.1359, 6.508302, 15.259037], [5.346584, 8.088567, 15.792964], [5.345696, 5.657259, 16.659251], [7.141925, 7.315549, 17.518961], [1.796903, 4.02159, -0.064452], [3.584988, 5.631559, 0.722205], [5.370438, 7.27004, 1.596804], [5.313063, 4.834333, 2.346627], [3.583947, 6.402741, 3.049537], [3.579252, 4.025943, 4.190281], [7.143936, 6.465296, 13.002376], [5.355247, 8.049575, 12.496888], [5.357677, 5.621243, 11.590006], [7.146336, 7.265714, 10.748925], [3.569987, 4.849169, 10.024016], [5.364771, 6.458074, 9.195746], [7.148454, 8.062282, 8.373618], [3.57215, 5.663648, 7.658336], [5.360184, 7.290285, 6.790465], [5.302732, 4.859025, 6.023853], [3.573256, 6.427767, 5.333105], [7.140523, 0.934495, 14.139851], [1.769118, 2.497958, 15.253219], [7.1351, 4.088298, 15.763463], [7.137368, 1.65656, 16.670748], [1.76796, 3.302039, 17.493651], [3.585761, 0.032394, -0.03279], [5.369353, 1.608802, 0.74249], [7.16179, 3.214916, 1.526314], [7.16029, 0.855575, 2.493002], [5.276725, 2.37295, 3.032481], [5.350982, 7.989953, 4.190848], [1.780369, 2.462448, 13.005389], [7.144218, 4.05228, 12.499257], [7.144673, 1.614462, 11.60502], [1.780549, 3.264765, 10.766228], [5.359847, 0.845454, 10.023051], [7.147075, 2.441646, 9.226169], [1.782733, 4.05597, 8.419855], [5.356166, 1.637542, 7.648439], [7.149292, 3.23463, 6.867021], [7.151025, 0.87574, 5.887117], [5.268723, 2.395978, 5.360221], [1.774771, 4.942409, 14.129344], [3.555956, 6.507657, 15.25952], [1.770148, 8.090768, 15.795801], [1.768505, 5.655461, 16.662502], [3.547649, 7.315847, 17.518879], [5.374572, 4.021212, -0.06427], [7.162062, 5.610367, 0.75127], [1.79797, 7.269592, 1.596707], [1.853408, 4.834299, 2.348496], [7.160502, 6.488346, 3.027536], [7.154311, 3.994397, 4.190072], [3.568231, 6.463595, 13.003129], [1.779074, 8.048735, 12.496994], [1.779181, 5.621092, 11.590403], [3.569486, 7.263391, 10.751519], [7.146583, 4.848077, 10.021218], [1.776689, 6.458036, 9.19565], [3.571574, 8.062962, 8.393883], [7.148297, 5.643148, 7.632764], [1.785795, 7.290928, 6.790276], [1.844548, 4.859106, 6.024077], [7.150764, 6.506523, 5.354491]]}, "relaxed_by_dft_angstrom": {"symbols": ["Cu", "Cu", "Cu", "Cu", "Cu", "Cu", "Cu", "Cu", "Cu", "Cu", "Cu", "Cu", "Cu", "Cu", "Cu", "Cu", "Cu", "Cu", "Cu", "Cu", "Cu", "Cu", "Cu", "Cu", "Cu", "Cu", "Cu", "Cu", "Cu", "Cu", "Cu", "Cu", "Cu", "Cu", "Cu", "Cu", "Cu", "Cu", "Cu", "Cu", "Cu", "Cu", "Cu", "Cu", "Cu", "Cu", "Cu", "Cu", "Cu", "Cu", "Cu", "Cu", "Cu", "Cu", "Cu", "Cu", "Cu", "Cu", "Cu", "Cu", "Cu", "Cu", "Cu", "Cu", "Cu", "Cu", "Cu", "Cu", "Cu", "Cu", "Cu", "Cu", "Cu", "Cu", "Cu", "Cu", "Pb", "Cu", "Cu", "Cu", "Cu", "Cu", "Cu", "Cu", "Cu", "Cu", "Cu", "Cu"], "cell": [[7.1536, 0.0, 0.0], [0.0, 7.997968, 0.0], [1.758593, 0.866447, 18.300013]], "positions": [[3.56308, 0.93419, 14.139368], [5.346568, 2.49508, 15.257875], [3.558993, 4.087833, 15.763237], [3.553797, 1.656911, 16.670737], [5.344793, 3.306268, 17.49622], [7.162505, 0.034151, -0.006644], [1.801119, 1.60885, 0.742454], [3.583796, 3.247594, 1.541389], [3.582471, 0.776063, 2.447064], [1.889571, 2.37448, 3.03318], [1.806577, 7.990458, 4.190686], [5.355215, 2.463449, 13.008689], [3.567088, 4.052747, 12.49798], [3.568828, 1.613481, 11.6026], [5.358025, 3.264451, 10.767819], [1.779963, 0.845613, 10.023457], [3.570704, 2.446015, 9.224453], [5.360109, 4.055392, 8.420416], [1.787514, 1.637839, 7.649071], [3.572967, 3.267181, 6.850547], [3.574301, 0.798592, 5.929927], [1.879241, 2.395454, 5.360721], [5.351839, 4.942813, 14.130611], [7.1359, 6.508302, 15.259037], [5.346584, 8.088567, 15.792964], [5.345696, 5.657259, 16.659251], [7.141925, 7.315549, 17.518961], [1.796903, 4.02159, -0.064452], [3.584988, 5.631559, 0.722205], [5.370438, 7.27004, 1.596804], [5.313063, 4.834333, 2.346627], [3.583947, 6.402741, 3.049537], [3.579252, 4.025943, 4.190281], [7.143936, 6.465296, 13.002376], [5.355247, 8.049575, 12.496888], [5.357677, 5.621243, 11.590006], [7.146336, 7.265714, 10.748925], [3.569987, 4.849169, 10.024016], [5.364771, 6.458074, 9.195746], [7.148454, 8.062282, 8.373618], [3.57215, 5.663648, 7.658336], [5.360184, 7.290285, 6.790465], [5.302732, 4.859025, 6.023853], [3.573256, 6.427767, 5.333105], [7.140523, 0.934495, 14.139851], [1.769118, 2.497958, 15.253219], [7.1351, 4.088298, 15.763463], [7.137368, 1.65656, 16.670748], [1.76796, 3.302039, 17.493651], [3.585761, 0.032394, -0.03279], [5.369353, 1.608802, 0.74249], [7.16179, 3.214916, 1.526314], [7.16029, 0.855575, 2.493002], [5.276725, 2.37295, 3.032481], [5.350982, 7.989953, 4.190848], [1.780369, 2.462448, 13.005389], [7.144218, 4.05228, 12.499257], [7.144673, 1.614462, 11.60502], [1.780549, 3.264765, 10.766228], [5.359847, 0.845454, 10.023051], [7.147075, 2.441646, 9.226169], [1.782733, 4.05597, 8.419855], [5.356166, 1.637542, 7.648439], [7.149292, 3.23463, 6.867021], [7.151025, 0.87574, 5.887117], [5.268723, 2.395978, 5.360221], [1.774771, 4.942409, 14.129344], [3.555956, 6.507657, 15.25952], [1.770148, 8.090768, 15.795801], [1.768505, 5.655461, 16.662502], [3.547649, 7.315847, 17.518879], [5.374572, 4.021212, -0.06427], [7.162062, 5.610367, 0.75127], [1.79797, 7.269592, 1.596707], [1.853408, 4.834299, 2.348496], [7.160502, 6.488346, 3.027536], [7.154311, 3.994397, 4.190072], [3.568231, 6.463595, 13.003129], [1.779074, 8.048735, 12.496994], [1.779181, 5.621092, 11.590403], [3.569486, 7.263391, 10.751519], [7.146583, 4.848077, 10.021218], [1.776689, 6.458036, 9.19565], [3.571574, 8.062962, 8.393883], [7.148297, 5.643148, 7.632764], [1.785795, 7.290928, 6.790276], [1.844548, 4.859106, 6.024077], [7.150764, 6.506523, 5.354491]]}}, {"cell": "Σ5(210) tilt boundary with one Pb", "site": "in place of one Cu, 0.5 Å from site 2, 15 neighbours at 2.59–3.22 Å and the next at 3.61", "energy_from_the_grain_eV": -0.978, "k_mesh": [5, 4, 2], "energy_eV": -588830.2146719218, "stress_GPa": [[-0.0062, 0.0032, -0.0744], [0.0032, -0.0097, -0.3166], [-0.0744, -0.3166, -1.335]], "total_site_moment_bohr_magnetons": 0.0, "start_made_by": "relaxation in the learned potential PET-OMat", "start_angstrom": {"symbols": ["Cu", "Cu", "Cu", "Cu", "Cu", "Cu", "Cu", "Cu", "Cu", "Cu", "Cu", "Cu", "Cu", "Cu", "Cu", "Cu", "Cu", "Cu", "Cu", "Cu", "Cu", "Cu", "Cu", "Cu", "Cu", "Cu", "Cu", "Cu", "Cu", "Cu", "Cu", "Cu", "Cu", "Cu", "Cu", "Cu", "Cu", "Cu", "Cu", "Cu", "Cu", "Cu", "Cu", "Cu", "Cu", "Cu", "Cu", "Cu", "Cu", "Cu", "Cu", "Cu", "Cu", "Cu", "Cu", "Cu", "Cu", "Cu", "Cu", "Cu", "Cu", "Cu", "Cu", "Cu", "Cu", "Cu", "Cu", "Cu", "Cu", "Cu", "Cu", "Cu", "Cu", "Cu", "Cu", "Cu", "Cu", "Cu", "Cu", "Cu", "Cu", "Cu", "Cu", "Cu", "Cu", "Cu", "Pb", "Cu"], "cell": [[7.1536, 0.0, 0.0], [0.0, 7.997968, 0.0], [1.758593, 0.866447, 18.300013]], "positions": [[3.565383, 0.936798, 14.143714], [5.346287, 2.404698, 15.272162], [3.558262, 3.994585, 15.77199], [3.557431, 1.551367, 16.686166], [5.342939, 3.197308, 17.517824], [7.165479, -0.088616, -0.001608], [1.796377, 1.48594, 0.757621], [3.584763, 3.119832, 1.566966], [3.561855, 0.69378, 2.473926], [1.79536, 2.297428, 3.033871], [1.790739, 7.977755, 4.204446], [5.35629, 2.557876, 13.01934], [3.565326, 4.142693, 12.480598], [3.570656, 1.71457, 11.605119], [5.357653, 3.36536, 10.757681], [1.781618, 0.953131, 10.036819], [3.569179, 2.564259, 9.21136], [5.359787, 4.170821, 8.377455], [1.783227, 1.760535, 7.658668], [3.581043, 3.343673, 6.796864], [3.606122, 0.957199, 5.947409], [1.785137, 2.361478, 5.323532], [5.351403, 4.939597, 14.14512], [7.13431, 6.413685, 15.292759], [5.346193, 7.995076, 15.793191], [5.344757, 5.557002, 16.693472], [7.1332, 7.206769, 17.55422], [1.797052, 3.91012, -0.02914], [3.584393, 5.500778, 0.778948], [5.372891, 7.147712, 1.639632], [5.371752, 4.702008, 2.402912], [3.591542, 6.2681, 3.091786], [3.711623, 3.77497, 4.043843], [7.144989, 6.548782, 13.035913], [5.355376, 8.138808, 12.489525], [5.357206, 5.707776, 11.614022], [7.153298, 7.358665, 10.779052], [3.567448, 4.951081, 10.012554], [5.358767, 6.551099, 9.247923], [7.168916, 8.167841, 8.419159], [3.593083, 5.754536, 7.63359], [5.361791, 7.420978, 6.930308], [5.362316, 4.874526, 5.864575], [3.783055, 6.664888, 5.355526], [7.137575, 0.936797, 14.143614], [1.770228, 2.404055, 15.273081], [7.1357, 3.99445, 15.769641], [7.134008, 1.549621, 16.683691], [1.769283, 3.197479, 17.518216], [3.582527, -0.088859, -0.001118], [5.373346, 1.480933, 0.746298], [7.159862, 3.119344, 1.567854], [7.180015, 0.694308, 2.475105], [5.370482, 2.264824, 3.008624], [5.366775, 8.05683, 4.1336], [1.779556, 2.554343, 13.021235], [7.145715, 4.142815, 12.480656], [7.143022, 1.714659, 11.604894], [1.780972, 3.365404, 10.765247], [5.358339, 0.94747, 10.023924], [7.148745, 2.564489, 9.211191], [1.783247, 4.168297, 8.387644], [5.360306, 1.7665, 7.662672], [7.141621, 3.343933, 6.796719], [7.117892, 0.956521, 5.946848], [5.362336, 2.465603, 5.326316], [1.774815, 4.940789, 14.14445], [3.558191, 6.412804, 15.289805], [1.770419, 7.994918, 15.791359], [1.769581, 5.557491, 16.693253], [3.555921, 7.205386, 17.550055], [5.374141, 3.908408, -0.036519], [7.162285, 5.500523, 0.779351], [1.795291, 7.129624, 1.642132], [1.794807, 4.684454, 2.41987], [7.152877, 6.26832, 3.092691], [7.023934, 3.77122, 4.045739], [3.56736, 6.548368, 13.033865], [1.778623, 8.139373, 12.497634], [1.779556, 5.714658, 11.604288], [3.561964, 7.358992, 10.778289], [7.149135, 4.950736, 10.012337], [1.782026, 6.553012, 9.19299], [3.55125, 8.167623, 8.418374], [7.127486, 5.754091, 7.634266], [1.784385, 7.430264, 6.779272], [1.787547, 5.022537, 5.40541], [6.942853, 6.662979, 5.356014]]}, "relaxed_by_dft_angstrom": {"symbols": ["Cu", "Cu", "Cu", "Cu", "Cu", "Cu", "Cu", "Cu", "Cu", "Cu", "Cu", "Cu", "Cu", "Cu", "Cu", "Cu", "Cu", "Cu", "Cu", "Cu", "Cu", "Cu", "Cu", "Cu", "Cu", "Cu", "Cu", "Cu", "Cu", "Cu", "Cu", "Cu", "Cu", "Cu", "Cu", "Cu", "Cu", "Cu", "Cu", "Cu", "Cu", "Cu", "Cu", "Cu", "Cu", "Cu", "Cu", "Cu", "Cu", "Cu", "Cu", "Cu", "Cu", "Cu", "Cu", "Cu", "Cu", "Cu", "Cu", "Cu", "Cu", "Cu", "Cu", "Cu", "Cu", "Cu", "Cu", "Cu", "Cu", "Cu", "Cu", "Cu", "Cu", "Cu", "Cu", "Cu", "Cu", "Cu", "Cu", "Cu", "Cu", "Cu", "Cu", "Cu", "Cu", "Cu", "Pb", "Cu"], "cell": [[7.1536, 0.0, 0.0], [0.0, 7.997968, 0.0], [1.758593, 0.866447, 18.300013]], "positions": [[3.56415, 0.924011, 14.143086], [5.345344, 2.399267, 15.269261], [3.558125, 3.990607, 15.784918], [3.556866, 1.550141, 16.685915], [5.344036, 3.195776, 17.516595], [7.166133, -0.087967, -0.000369], [1.795686, 1.490366, 0.755227], [3.584401, 3.124055, 1.568695], [3.562384, 0.701874, 2.465861], [1.795568, 2.297557, 3.032793], [1.790393, 7.982498, 4.202652], [5.357515, 2.549194, 13.019442], [3.566324, 4.135338, 12.472272], [3.571399, 1.713174, 11.607075], [5.358, 3.363753, 10.757687], [1.782149, 0.955653, 10.037264], [3.567106, 2.566275, 9.211215], [5.359592, 4.174972, 8.380843], [1.783813, 1.761491, 7.654863], [3.582474, 3.341071, 6.800973], [3.606129, 0.957678, 5.953865], [1.784348, 2.353501, 5.31673], [5.351026, 4.929361, 14.141838], [7.135067, 6.410268, 15.287813], [5.346305, 7.990332, 15.811224], [5.344563, 5.554744, 16.690198], [7.133358, 7.203664, 17.553968], [1.796679, 3.910745, -0.027066], [3.582618, 5.501808, 0.778212], [5.37316, 7.153056, 1.639654], [5.371407, 4.711462, 2.397929], [3.590512, 6.278967, 3.086834], [3.714828, 3.786158, 4.043242], [7.144465, 6.539422, 13.033208], [5.355462, 8.131339, 12.477481], [5.35677, 5.707451, 11.612897], [7.15359, 7.358288, 10.774441], [3.566616, 4.951896, 10.016007], [5.358582, 6.554934, 9.244762], [7.169639, 8.172763, 8.414662], [3.596449, 5.759048, 7.638578], [5.361765, 7.422897, 6.926674], [5.362166, 4.875525, 5.888388], [3.787725, 6.664293, 5.350447], [7.137676, 0.923336, 14.14177], [1.770449, 2.400748, 15.269354], [7.135546, 3.991137, 15.782147], [7.13447, 1.549017, 16.682542], [1.768612, 3.195701, 17.517362], [3.581455, -0.087935, 1e-05], [5.373394, 1.486123, 0.747044], [7.159869, 3.124012, 1.570282], [7.17912, 0.702475, 2.466912], [5.369953, 2.27284, 3.0123], [5.366297, 8.058862, 4.132505], [1.779299, 2.546746, 13.020297], [7.145337, 4.135961, 12.469239], [7.142718, 1.713391, 11.60616], [1.781579, 3.36373, 10.76522], [5.357775, 0.951342, 10.022602], [7.151688, 2.566599, 9.211462], [1.783776, 4.170968, 8.391868], [5.360373, 1.771493, 7.661605], [7.140503, 3.341219, 6.80227], [7.118054, 0.956844, 5.95517], [5.36316, 2.466896, 5.32698], [1.774642, 4.929923, 14.14158], [3.557896, 6.409069, 15.284761], [1.770579, 7.990715, 15.808548], [1.769995, 5.555237, 16.691381], [3.556006, 7.202726, 17.548291], [5.374288, 3.909846, -0.036321], [7.16369, 5.502034, 0.780333], [1.794808, 7.131814, 1.64036], [1.794889, 4.687549, 2.41941], [7.153164, 6.278968, 3.088951], [7.020512, 3.783266, 4.044675], [3.568155, 6.540531, 13.031961], [1.778519, 8.132923, 12.484617], [1.780306, 5.714188, 11.605539], [3.561545, 7.358234, 10.774303], [7.15032, 4.952267, 10.01501], [1.782419, 6.555625, 9.191618], [3.550522, 8.172361, 8.414287], [7.124588, 5.758973, 7.63868], [1.784802, 7.434023, 6.776665], [1.787059, 5.020148, 5.432694], [6.93778, 6.663023, 5.350994]]}}, {"cell": "Σ5(210) tilt boundary with one Pb", "site": "in place of one Cu, 0.3 Å from site 1, with like sites only 2.27 Å apart, 10 neighbours at 2.42–2.89 Å and the next at 3.36", "energy_from_the_grain_eV": -0.808, "k_mesh": [5, 4, 2], "energy_eV": -588829.9993502955, "stress_GPa": [[-0.1364, -0.0056, -0.0738], [-0.0056, -0.0339, -0.1677], [-0.0738, -0.1677, -1.9563]], "total_site_moment_bohr_magnetons": 0.0, "start_made_by": "relaxation in the learned potential PET-OMat", "start_angstrom": {"symbols": ["Cu", "Cu", "Cu", "Cu", "Cu", "Cu", "Cu", "Cu", "Cu", "Cu", "Cu", "Cu", "Cu", "Cu", "Cu", "Cu", "Cu", "Cu", "Cu", "Cu", "Cu", "Cu", "Cu", "Pb", "Cu", "Cu", "Cu", "Cu", "Cu", "Cu", "Cu", "Cu", "Cu", "Cu", "Cu", "Cu", "Cu", "Cu", "Cu", "Cu", "Cu", "Cu", "Cu", "Cu", "Cu", "Cu", "Cu", "Cu", "Cu", "Cu", "Cu", "Cu", "Cu", "Cu", "Cu", "Cu", "Cu", "Cu", "Cu", "Cu", "Cu", "Cu", "Cu", "Cu", "Cu", "Cu", "Cu", "Cu", "Cu", "Cu", "Cu", "Cu", "Cu", "Cu", "Cu", "Cu", "Cu", "Cu", "Cu", "Cu", "Cu", "Cu", "Cu", "Cu", "Cu", "Cu", "Cu", "Cu"], "cell": [[7.1536, 0.0, 0.0], [0.0, 7.997968, 0.0], [1.758593, 0.866447, 18.300013]], "positions": [[3.565005, 0.888192, 14.123289], [5.271889, 2.634432, 15.272574], [3.558, 4.230167, 15.907493], [3.555559, 1.845246, 16.819527], [5.360218, 3.41342, 17.581682], [7.161743, 0.14186, 0.102933], [1.795193, 1.715245, 0.851477], [3.589083, 3.35069, 1.665465], [3.578659, 0.918518, 2.596189], [1.794058, 2.514165, 3.085452], [1.792655, 7.969704, 4.21468], [5.260965, 2.370689, 12.983363], [3.568109, 3.976349, 12.360048], [3.568855, 1.477317, 11.530674], [5.3577, 3.14734, 10.702074], [1.780708, 0.749718, 9.95465], [3.571717, 2.348573, 9.141885], [5.373748, 3.965142, 8.33088], [1.784485, 1.558903, 7.587444], [3.574401, 3.205527, 6.755094], [3.575455, 0.779677, 5.861943], [1.790812, 2.367548, 5.334308], [5.238876, 4.840862, 14.055343], [7.129993, 6.777518, 15.047677], [5.212818, 8.297701, 15.970166], [5.322422, 5.754909, 16.76121], [7.132858, 7.434706, 17.631087], [1.795874, 4.115539, 0.082715], [3.585342, 5.699186, 0.825337], [5.373862, 7.359617, 1.688501], [5.370632, 4.910974, 2.571006], [3.581616, 6.496937, 3.071538], [3.581538, 3.978756, 4.211652], [7.147117, 6.161686, 12.708298], [5.416659, 7.949975, 12.462308], [5.284251, 5.511482, 11.473658], [7.147588, 7.194853, 10.626576], [3.570867, 4.730843, 9.89518], [5.356272, 6.36334, 9.11396], [7.149192, 7.979351, 8.294111], [3.572458, 5.554823, 7.567194], [5.35972, 7.208263, 6.734954], [5.364045, 4.776757, 5.867836], [3.574426, 6.364684, 5.320927], [7.14176, 1.35384, 14.164156], [1.842973, 2.639023, 15.272617], [7.133692, 4.143518, 15.819949], [7.133102, 1.784008, 16.728311], [1.750521, 3.414028, 17.581818], [3.58384, 0.141141, 0.105532], [5.372945, 1.703486, 0.823949], [7.154126, 3.350259, 1.66563], [7.162415, 0.917298, 2.599733], [5.37108, 2.500541, 3.075542], [5.364791, 7.970468, 4.214102], [1.874871, 2.371091, 12.984142], [7.144628, 3.821149, 12.493217], [7.146357, 1.521618, 11.561014], [1.782903, 3.147209, 10.701639], [5.36116, 0.750397, 9.953874], [7.148124, 2.35743, 9.149087], [1.770791, 3.965093, 8.329704], [5.360824, 1.559611, 7.584871], [7.149587, 3.201965, 6.743933], [7.150986, 0.783321, 5.847312], [5.357527, 2.368902, 5.328333], [1.88981, 4.845784, 14.053462], [3.555695, 6.595145, 15.26906], [1.8991, 8.299246, 15.962566], [1.788588, 5.755065, 16.760183], [3.553253, 7.402649, 17.608295], [5.373348, 4.124814, 0.05163], [7.159294, 5.699667, 0.828681], [1.792596, 7.354581, 1.67903], [1.793912, 4.912726, 2.570717], [7.160529, 6.49454, 3.080839], [7.152825, 3.976976, 4.211131], [3.569241, 6.422424, 12.976453], [1.720749, 7.949925, 12.465829], [1.855334, 5.512112, 11.47256], [3.570912, 7.166228, 10.684889], [7.147741, 4.750816, 9.995002], [1.787112, 6.363585, 9.113226], [3.57263, 7.970165, 8.320075], [7.149612, 5.553369, 7.592537], [1.787523, 7.208563, 6.734335], [1.785351, 4.776129, 5.864854], [7.150601, 6.362566, 5.333486]]}, "relaxed_by_dft_angstrom": {"symbols": ["Cu", "Cu", "Cu", "Cu", "Cu", "Cu", "Cu", "Cu", "Cu", "Cu", "Cu", "Cu", "Cu", "Cu", "Cu", "Cu", "Cu", "Cu", "Cu", "Cu", "Cu", "Cu", "Cu", "Pb", "Cu", "Cu", "Cu", "Cu", "Cu", "Cu", "Cu", "Cu", "Cu", "Cu", "Cu", "Cu", "Cu", "Cu", "Cu", "Cu", "Cu", "Cu", "Cu", "Cu", "Cu", "Cu", "Cu", "Cu", "Cu", "Cu", "Cu", "Cu", "Cu", "Cu", "Cu", "Cu", "Cu", "Cu", "Cu", "Cu", "Cu", "Cu", "Cu", "Cu", "Cu", "Cu", "Cu", "Cu", "Cu", "Cu", "Cu", "Cu", "Cu", "Cu", "Cu", "Cu", "Cu", "Cu", "Cu", "Cu", "Cu", "Cu", "Cu", "Cu", "Cu", "Cu", "Cu", "Cu"], "cell": [[7.1536, 0.0, 0.0], [0.0, 7.997968, 0.0], [1.758593, 0.866447, 18.300013]], "positions": [[3.565141, 0.895067, 14.127892], [5.281787, 2.622952, 15.274479], [3.558888, 4.21924, 15.909268], [3.555722, 1.83614, 16.812699], [5.355707, 3.406345, 17.582571], [7.161511, 0.138178, 0.105882], [1.794861, 1.71163, 0.850182], [3.590056, 3.351692, 1.66586], [3.578644, 0.92344, 2.585203], [1.793526, 2.51969, 3.084715], [1.792296, 7.979875, 4.216595], [5.275016, 2.377227, 12.988911], [3.567721, 3.973486, 12.361229], [3.569191, 1.487135, 11.536803], [5.354914, 3.143796, 10.702348], [1.780408, 0.748717, 9.951411], [3.571489, 2.348058, 9.141213], [5.375816, 3.96436, 8.32911], [1.783404, 1.562812, 7.585958], [3.573496, 3.208785, 6.753059], [3.57546, 0.786137, 5.870093], [1.792295, 2.374292, 5.329921], [5.235277, 4.828698, 14.058403], [7.131149, 6.746602, 15.056083], [5.217737, 8.286576, 15.980287], [5.315641, 5.750485, 16.77056], [7.132923, 7.43173, 17.635283], [1.795065, 4.110398, 0.084268], [3.584435, 5.701703, 0.829298], [5.373384, 7.36105, 1.690428], [5.370873, 4.914834, 2.552592], [3.582742, 6.499557, 3.077898], [3.583768, 3.991992, 4.211334], [7.147449, 6.185357, 12.70279], [5.399915, 7.955179, 12.436265], [5.285507, 5.508752, 11.473213], [7.147078, 7.193509, 10.615928], [3.571514, 4.727051, 9.893887], [5.353571, 6.364342, 9.112386], [7.148687, 7.978322, 8.286684], [3.572062, 5.557925, 7.56906], [5.359, 7.212318, 6.730811], [5.364515, 4.784449, 5.880592], [3.574431, 6.371555, 5.322237], [7.141329, 1.318742, 14.165326], [1.833234, 2.627927, 15.27472], [7.133319, 4.1301, 15.854893], [7.133639, 1.778523, 16.731751], [1.755221, 3.406748, 17.582926], [3.583996, 0.138077, 0.108529], [5.372702, 1.705325, 0.824139], [7.152676, 3.351272, 1.665479], [7.16175, 0.923254, 2.587503], [5.370842, 2.504472, 3.078529], [5.364484, 7.983609, 4.213565], [1.861043, 2.376756, 12.989879], [7.144756, 3.83936, 12.45697], [7.146051, 1.51977, 11.563065], [1.785756, 3.143274, 10.702318], [5.361052, 0.749465, 9.951983], [7.148379, 2.356923, 9.150169], [1.769048, 3.964361, 8.328038], [5.361809, 1.564311, 7.58519], [7.150681, 3.20433, 6.738741], [7.150478, 0.789965, 5.854854], [5.355844, 2.37665, 5.32733], [1.892785, 4.833103, 14.056593], [3.557039, 6.590409, 15.270559], [1.895826, 8.288301, 15.972322], [1.796309, 5.749522, 16.766822], [3.553401, 7.398239, 17.613117], [5.37381, 4.122739, 0.054573], [7.159764, 5.701856, 0.830577], [1.792562, 7.355731, 1.685857], [1.792664, 4.917893, 2.559074], [7.158936, 6.498995, 3.084897], [7.150014, 3.989758, 4.210778], [3.569055, 6.416702, 12.979282], [1.738504, 7.955304, 12.435099], [1.854094, 5.509183, 11.47124], [3.57154, 7.164915, 10.687941], [7.147438, 4.749656, 9.991924], [1.790004, 6.364937, 9.112426], [3.572588, 7.971628, 8.316871], [7.150027, 5.557106, 7.593723], [1.788197, 7.211765, 6.73062], [1.785158, 4.782914, 5.87249], [7.150322, 6.368349, 5.333293]]}}, {"cell": "clean Σ9(221) tilt boundary", "dft_version": "0.2.0", "k_mesh": [4, 4, 2], "energy_eV": -636592.3994712739, "stress_GPa": [[0.9708, -0.0, -0.0], [-0.0, -0.3315, -0.0619], [-0.0, -0.0619, -0.0917]], "total_site_moment_bohr_magnetons": 0.0, "start_made_by": "relaxation in the learned potential PET-OMat", "start_angstrom": {"symbols": ["Cu", "Cu", "Cu", "Cu", "Cu", "Cu", "Cu", "Cu", "Cu", "Cu", "Cu", "Cu", "Cu", "Cu", "Cu", "Cu", "Cu", "Cu", "Cu", "Cu", "Cu", "Cu", "Cu", "Cu", "Cu", "Cu", "Cu", "Cu", "Cu", "Cu", "Cu", "Cu", "Cu", "Cu", "Cu", "Cu", "Cu", "Cu", "Cu", "Cu", "Cu", "Cu", "Cu", "Cu", "Cu", "Cu", "Cu", "Cu", "Cu", "Cu", "Cu", "Cu", "Cu", "Cu", "Cu", "Cu", "Cu", "Cu", "Cu", "Cu", "Cu", "Cu", "Cu", "Cu", "Cu", "Cu", "Cu", "Cu", "Cu", "Cu", "Cu", "Cu", "Cu", "Cu", "Cu", "Cu", "Cu", "Cu", "Cu", "Cu", "Cu", "Cu", "Cu", "Cu", "Cu", "Cu", "Cu", "Cu", "Cu", "Cu", "Cu", "Cu", "Cu", "Cu", "Cu", "Cu"], "cell": [[7.587539, -0.0, -0.0], [-0.0, 7.587539, -0.0], [-0.0, 2.402721, 19.598203]], "positions": [[5.68812, 9.375625, 15.15162], [6.95271, 3.921961, 15.783178], [5.68812, 6.052104, 16.300645], [6.95271, 8.132839, 16.919518], [5.68812, 2.650113, 17.546011], [6.95271, 4.77967, 18.116128], [5.68812, 6.873918, 18.711357], [6.95271, 8.972831, 19.317715], [0.629761, 1.107482, 0.306869], [1.894351, 3.206395, 0.913228], [0.629761, 5.300643, 1.508456], [1.894351, 7.430201, 2.078573], [0.629761, 1.947474, 2.705067], [1.894351, 4.02821, 3.323939], [0.629761, 6.158352, 3.841406], [1.894351, 0.704688, 4.472964], [6.95271, 7.332763, 14.467547], [6.95271, 3.095107, 13.490438], [5.68812, 5.159107, 13.942937], [0.629761, 6.926762, 12.363475], [6.95271, 8.973816, 11.868933], [0.629761, 3.618457, 11.425226], [6.95271, 5.651525, 10.679329], [0.629761, 7.741264, 10.023437], [6.95271, 2.33905, 9.601147], [0.629761, 4.428788, 8.945255], [6.95271, 6.461857, 8.199358], [0.629761, 1.106497, 7.755652], [6.95271, 3.153552, 7.26111], [1.894351, 4.921206, 5.681647], [0.629761, 6.985206, 6.134146], [0.629761, 2.74755, 5.157038], [0.629761, 9.375625, 15.15162], [1.894351, 3.921961, 15.783178], [0.629761, 6.052104, 16.300645], [1.894351, 8.132839, 16.919518], [0.629761, 2.650113, 17.546011], [1.894351, 4.77967, 18.116128], [0.629761, 6.873918, 18.711357], [1.894351, 8.972831, 19.317715], [3.15894, 1.107482, 0.306869], [4.42353, 3.206395, 0.913228], [3.15894, 5.300643, 1.508456], [4.42353, 7.430201, 2.078573], [3.15894, 1.947474, 2.705067], [4.42353, 4.02821, 3.323939], [3.15894, 6.158352, 3.841406], [4.42353, 0.704688, 4.472964], [1.894351, 7.332763, 14.467547], [1.894351, 3.095107, 13.490438], [0.629761, 5.159107, 13.942937], [3.15894, 6.926762, 12.363475], [1.894351, 8.973816, 11.868933], [3.15894, 3.618457, 11.425226], [1.894351, 5.651525, 10.679329], [3.15894, 7.741264, 10.023437], [1.894351, 2.33905, 9.601147], [3.15894, 4.428788, 8.945255], [1.894351, 6.461857, 8.199358], [3.15894, 1.106497, 7.755652], [1.894351, 3.153552, 7.26111], [4.42353, 4.921206, 5.681647], [3.15894, 6.985206, 6.134146], [3.15894, 2.74755, 5.157038], [3.15894, 9.375625, 15.15162], [4.42353, 3.921961, 15.783178], [3.15894, 6.052104, 16.300645], [4.42353, 8.132839, 16.919518], [3.15894, 2.650113, 17.546011], [4.42353, 4.77967, 18.116128], [3.15894, 6.873918, 18.711357], [4.42353, 8.972831, 19.317715], [5.68812, 1.107482, 0.306869], [6.95271, 3.206395, 0.913228], [5.68812, 5.300643, 1.508456], [6.95271, 7.430201, 2.078573], [5.68812, 1.947474, 2.705067], [6.95271, 4.02821, 3.323939], [5.68812, 6.158352, 3.841406], [6.95271, 0.704688, 4.472964], [4.42353, 7.332763, 14.467547], [4.42353, 3.095107, 13.490438], [3.15894, 5.159107, 13.942937], [5.68812, 6.926762, 12.363475], [4.42353, 8.973816, 11.868933], [5.68812, 3.618457, 11.425226], [4.42353, 5.651525, 10.679329], [5.68812, 7.741264, 10.023437], [4.42353, 2.33905, 9.601147], [5.68812, 4.428788, 8.945255], [4.42353, 6.461857, 8.199358], [5.68812, 1.106497, 7.755652], [4.42353, 3.153552, 7.26111], [6.95271, 4.921206, 5.681647], [5.68812, 6.985206, 6.134146], [5.68812, 2.74755, 5.157038]]}, "relaxed_by_dft_angstrom": {"symbols": ["Cu", "Cu", "Cu", "Cu", "Cu", "Cu", "Cu", "Cu", "Cu", "Cu", "Cu", "Cu", "Cu", "Cu", "Cu", "Cu", "Cu", "Cu", "Cu", "Cu", "Cu", "Cu", "Cu", "Cu", "Cu", "Cu", "Cu", "Cu", "Cu", "Cu", "Cu", "Cu", "Cu", "Cu", "Cu", "Cu", "Cu", "Cu", "Cu", "Cu", "Cu", "Cu", "Cu", "Cu", "Cu", "Cu", "Cu", "Cu", "Cu", "Cu", "Cu", "Cu", "Cu", "Cu", "Cu", "Cu", "Cu", "Cu", "Cu", "Cu", "Cu", "Cu", "Cu", "Cu", "Cu", "Cu", "Cu", "Cu", "Cu", "Cu", "Cu", "Cu", "Cu", "Cu", "Cu", "Cu", "Cu", "Cu", "Cu", "Cu", "Cu", "Cu", "Cu", "Cu", "Cu", "Cu", "Cu", "Cu", "Cu", "Cu", "Cu", "Cu", "Cu", "Cu", "Cu", "Cu"], "cell": [[7.587539, 0.0, 0.0], [0.0, 7.587539, 0.0], [0.0, 2.402721, 19.598203]], "positions": [[5.68812, 9.375625, 15.15162], [6.95271, 3.921961, 15.783178], [5.68812, 6.052104, 16.300645], [6.95271, 8.132839, 16.919518], [5.68812, 2.650113, 17.546011], [6.95271, 4.77967, 18.116128], [5.68812, 6.873918, 18.711357], [6.95271, 8.972831, 19.317715], [0.629761, 1.107482, 0.306869], [1.894351, 3.206395, 0.913228], [0.629761, 5.300643, 1.508456], [1.894351, 7.430201, 2.078573], [0.629761, 1.947474, 2.705067], [1.894351, 4.02821, 3.323939], [0.629761, 6.158352, 3.841406], [1.894351, 0.704688, 4.472964], [6.95271, 7.332763, 14.467547], [6.95271, 3.095107, 13.490438], [5.68812, 5.159107, 13.942937], [0.629761, 6.926762, 12.363475], [6.95271, 8.973816, 11.868933], [0.629761, 3.618457, 11.425226], [6.95271, 5.651525, 10.679329], [0.629761, 7.741264, 10.023437], [6.95271, 2.33905, 9.601147], [0.629761, 4.428788, 8.945255], [6.95271, 6.461857, 8.199358], [0.629761, 1.106497, 7.755652], [6.95271, 3.153552, 7.26111], [1.894351, 4.921206, 5.681647], [0.629761, 6.985206, 6.134146], [0.629761, 2.74755, 5.157038], [0.629761, 9.375625, 15.15162], [1.894351, 3.921961, 15.783178], [0.629761, 6.052104, 16.300645], [1.894351, 8.132839, 16.919518], [0.629761, 2.650113, 17.546011], [1.894351, 4.77967, 18.116128], [0.629761, 6.873918, 18.711357], [1.894351, 8.972831, 19.317715], [3.15894, 1.107482, 0.306869], [4.42353, 3.206395, 0.913228], [3.15894, 5.300643, 1.508456], [4.42353, 7.430201, 2.078573], [3.15894, 1.947474, 2.705067], [4.42353, 4.02821, 3.323939], [3.15894, 6.158352, 3.841406], [4.42353, 0.704688, 4.472964], [1.894351, 7.332763, 14.467547], [1.894351, 3.095107, 13.490438], [0.629761, 5.159107, 13.942937], [3.15894, 6.926762, 12.363475], [1.894351, 8.973816, 11.868933], [3.15894, 3.618457, 11.425226], [1.894351, 5.651525, 10.679329], [3.15894, 7.741264, 10.023437], [1.894351, 2.33905, 9.601147], [3.15894, 4.428788, 8.945255], [1.894351, 6.461857, 8.199358], [3.15894, 1.106497, 7.755652], [1.894351, 3.153552, 7.26111], [4.42353, 4.921206, 5.681647], [3.15894, 6.985206, 6.134146], [3.15894, 2.74755, 5.157038], [3.15894, 9.375625, 15.15162], [4.42353, 3.921961, 15.783178], [3.15894, 6.052104, 16.300645], [4.42353, 8.132839, 16.919518], [3.15894, 2.650113, 17.546011], [4.42353, 4.77967, 18.116128], [3.15894, 6.873918, 18.711357], [4.42353, 8.972831, 19.317715], [5.68812, 1.107482, 0.306869], [6.95271, 3.206395, 0.913228], [5.68812, 5.300643, 1.508456], [6.95271, 7.430201, 2.078573], [5.68812, 1.947474, 2.705067], [6.95271, 4.02821, 3.323939], [5.68812, 6.158352, 3.841406], [6.95271, 0.704688, 4.472964], [4.42353, 7.332763, 14.467547], [4.42353, 3.095107, 13.490438], [3.15894, 5.159107, 13.942937], [5.68812, 6.926762, 12.363475], [4.42353, 8.973816, 11.868933], [5.68812, 3.618457, 11.425226], [4.42353, 5.651525, 10.679329], [5.68812, 7.741264, 10.023437], [4.42353, 2.33905, 9.601147], [5.68812, 4.428788, 8.945255], [4.42353, 6.461857, 8.199358], [5.68812, 1.106497, 7.755652], [4.42353, 3.153552, 7.26111], [6.95271, 4.921206, 5.681647], [5.68812, 6.985206, 6.134146], [5.68812, 2.74755, 5.157038]]}}, {"cell": "Σ9(221) tilt boundary with one Pb", "site": "in place of one Cu, 0.3 Å from site 3, with like sites only 2.53 Å apart, 11 neighbours at 2.49–2.85 Å and the next at 3.28", "energy_from_the_grain_eV": -0.562, "k_mesh": [4, 4, 2], "energy_eV": -641880.9571701314, "stress_GPa": [[-0.5969, -0.0, -0.0], [-0.0, -2.033, -0.0247], [-0.0, -0.0247, -2.0687]], "total_site_moment_bohr_magnetons": 0.0, "start_made_by": "relaxation in the learned potential PET-OMat", "start_angstrom": {"symbols": ["Cu", "Cu", "Cu", "Cu", "Cu", "Cu", "Cu", "Cu", "Cu", "Cu", "Cu", "Cu", "Cu", "Cu", "Cu", "Cu", "Cu", "Cu", "Cu", "Cu", "Cu", "Cu", "Cu", "Cu", "Cu", "Cu", "Cu", "Cu", "Cu", "Cu", "Cu", "Cu", "Cu", "Cu", "Cu", "Cu", "Cu", "Cu", "Cu", "Cu", "Cu", "Cu", "Cu", "Cu", "Cu", "Cu", "Cu", "Cu", "Cu", "Cu", "Cu", "Cu", "Cu", "Cu", "Cu", "Cu", "Cu", "Cu", "Cu", "Cu", "Cu", "Cu", "Cu", "Cu", "Cu", "Cu", "Cu", "Cu", "Cu", "Cu", "Cu", "Cu", "Cu", "Cu", "Cu", "Cu", "Cu", "Cu", "Cu", "Cu", "Cu", "Cu", "Cu", "Cu", "Pb", "Cu", "Cu", "Cu", "Cu", "Cu", "Cu", "Cu", "Cu", "Cu", "Cu", "Cu"], "cell": [[7.587539, 0.0, 0.0], [0.0, 7.587539, 0.0], [0.0, 2.402721, 19.598203]], "positions": [[5.677419, 9.421366, 15.172212], [6.96624, 3.919471, 15.842639], [5.699904, 6.102965, 16.396137], [6.95458, 8.175243, 16.9179], [5.692696, 2.675584, 17.594779], [6.958443, 4.81007, 18.14908], [5.691152, 6.922874, 18.745857], [6.9551, 9.002643, 19.340306], [0.630705, 1.136192, 0.328322], [1.893164, 3.247877, 0.918779], [0.630705, 5.336009, 1.51423], [1.894265, 7.458047, 2.097063], [0.630705, 1.986926, 2.693008], [1.894802, 4.077151, 3.319656], [0.630705, 6.178573, 3.854607], [1.894885, 0.746652, 4.459511], [6.959744, 7.391971, 14.403558], [6.954749, 3.122933, 13.490397], [5.740894, 5.201612, 14.15458], [0.630705, 6.754019, 12.28426], [7.033062, 8.893112, 11.909855], [0.630705, 3.6029, 11.412542], [6.983466, 5.574118, 10.486214], [0.630705, 7.707633, 10.010202], [6.949249, 2.327659, 9.62274], [0.630705, 4.350042, 8.775015], [6.957016, 6.42774, 8.130643], [0.630705, 1.061704, 7.800369], [6.950627, 3.02951, 7.179491], [1.895333, 4.941682, 5.73909], [0.630705, 7.031213, 6.10249], [0.630705, 2.799871, 5.091134], [0.630705, 9.406386, 15.155729], [1.882709, 3.919471, 15.842639], [0.630705, 6.094132, 16.307879], [1.894368, 8.175243, 16.9179], [0.630705, 2.666341, 17.583795], [1.890505, 4.81007, 18.14908], [0.630705, 6.914383, 18.709635], [1.893849, 9.002643, 19.340306], [3.157256, 1.139291, 0.338728], [4.424474, 3.251634, 0.937219], [3.159243, 5.340975, 1.526773], [4.424474, 7.461137, 2.103303], [3.158963, 1.988181, 2.698906], [4.424474, 4.079905, 3.327907], [3.159112, 6.181279, 3.861126], [4.424474, 0.747113, 4.464139], [1.889205, 7.391971, 14.403558], [1.8942, 3.122933, 13.490397], [0.630705, 5.169831, 14.015247], [3.087688, 6.578072, 12.299267], [1.815886, 8.893112, 11.909855], [3.137158, 3.705675, 11.426702], [1.865482, 5.574118, 10.486214], [3.132452, 7.681896, 10.016348], [1.8997, 2.327659, 9.62274], [3.157863, 4.361926, 8.793244], [1.891932, 6.42774, 8.130643], [3.161013, 1.060059, 7.811624], [1.898322, 3.02951, 7.179491], [4.424474, 4.946176, 5.743209], [3.158968, 7.034326, 6.108671], [3.160076, 2.800328, 5.092518], [3.17153, 9.421366, 15.172212], [4.424474, 3.959592, 15.902411], [3.149045, 6.102965, 16.396137], [4.424474, 8.181948, 16.950886], [3.156252, 2.675584, 17.594779], [4.424474, 4.818671, 18.186472], [3.157797, 6.922874, 18.745857], [4.424474, 9.010329, 19.350997], [5.691693, 1.139291, 0.338728], [6.955785, 3.247877, 0.918779], [5.689705, 5.340975, 1.526773], [6.954683, 7.458047, 2.097063], [5.689985, 1.988181, 2.698906], [6.954147, 4.077151, 3.319656], [5.689836, 6.181279, 3.861126], [6.954064, 0.746652, 4.459511], [4.424474, 7.290681, 14.536121], [4.424474, 3.347686, 13.573475], [3.108055, 5.201612, 14.15458], [5.76126, 6.578072, 12.299267], [4.424474, 8.851653, 12.219806], [5.711791, 3.705675, 11.426702], [4.424474, 5.588198, 10.495227], [5.716497, 7.681896, 10.016348], [4.424474, 2.34062, 9.608905], [5.691086, 4.361926, 8.793244], [4.424474, 6.435828, 8.140401], [5.687936, 1.060059, 7.811624], [4.424474, 3.03719, 7.181097], [6.953616, 4.941682, 5.73909], [5.689981, 7.034326, 6.108671], [5.688872, 2.800328, 5.092518]]}, "relaxed_by_dft_angstrom": {"symbols": ["Cu", "Cu", "Cu", "Cu", "Cu", "Cu", "Cu", "Cu", "Cu", "Cu", "Cu", "Cu", "Cu", "Cu", "Cu", "Cu", "Cu", "Cu", "Cu", "Cu", "Cu", "Cu", "Cu", "Cu", "Cu", "Cu", "Cu", "Cu", "Cu", "Cu", "Cu", "Cu", "Cu", "Cu", "Cu", "Cu", "Cu", "Cu", "Cu", "Cu", "Cu", "Cu", "Cu", "Cu", "Cu", "Cu", "Cu", "Cu", "Cu", "Cu", "Cu", "Cu", "Cu", "Cu", "Cu", "Cu", "Cu", "Cu", "Cu", "Cu", "Cu", "Cu", "Cu", "Cu", "Cu", "Cu", "Cu", "Cu", "Cu", "Cu", "Cu", "Cu", "Cu", "Cu", "Cu", "Cu", "Cu", "Cu", "Cu", "Cu", "Cu", "Cu", "Cu", "Cu", "Pb", "Cu", "Cu", "Cu", "Cu", "Cu", "Cu", "Cu", "Cu", "Cu", "Cu", "Cu"], "cell": [[7.587539, 0.0, 0.0], [0.0, 7.587539, 0.0], [0.0, 2.402721, 19.598203]], "positions": [[5.68184, 9.430809, 15.17323], [6.965129, 3.922917, 15.838794], [5.698588, 6.10564, 16.389654], [6.955313, 8.181445, 16.918138], [5.692885, 2.678491, 17.590921], [6.957024, 4.813311, 18.149651], [5.690746, 6.925458, 18.740491], [6.955144, 9.006038, 19.341003], [0.630705, 1.13698, 0.327378], [1.893895, 3.248127, 0.91997], [0.630705, 5.335661, 1.512981], [1.894082, 7.458363, 2.099003], [0.630705, 1.985255, 2.695405], [1.89572, 4.076853, 3.318253], [0.630705, 6.178502, 3.855732], [1.894809, 0.742147, 4.460299], [6.962059, 7.380923, 14.435992], [6.960868, 3.140926, 13.482369], [5.734723, 5.204621, 14.149463], [0.630705, 6.775593, 12.298728], [7.034695, 8.905607, 11.898663], [0.630705, 3.587187, 11.386552], [6.981919, 5.573196, 10.509759], [0.630705, 7.698052, 10.009834], [6.948999, 2.311708, 9.608697], [0.630705, 4.341699, 8.801957], [6.958054, 6.418334, 8.139703], [0.630705, 1.05747, 7.800124], [6.951136, 3.035869, 7.186685], [1.895047, 4.935839, 5.727034], [0.630705, 7.023346, 6.107081], [0.630705, 2.800726, 5.090072], [0.630705, 9.413616, 15.150618], [1.88382, 3.922917, 15.838794], [0.630705, 6.090038, 16.319084], [1.893636, 8.181445, 16.918138], [0.630705, 2.670287, 17.580454], [1.891924, 4.813311, 18.149651], [0.630705, 6.918824, 18.710004], [1.893805, 9.006038, 19.341003], [3.157673, 1.139679, 0.336963], [4.424474, 3.251542, 0.93702], [3.159597, 5.340942, 1.522836], [4.424474, 7.461349, 2.1056], [3.159078, 1.985911, 2.701046], [4.424474, 4.079146, 3.32528], [3.158932, 6.181085, 3.860141], [4.424474, 0.74174, 4.466586], [1.886889, 7.380923, 14.435992], [1.888081, 3.140926, 13.482369], [0.630705, 5.18271, 14.024215], [3.082415, 6.598869, 12.310186], [1.814253, 8.905607, 11.898663], [3.133857, 3.688291, 11.404898], [1.86703, 5.573196, 10.509759], [3.130754, 7.67143, 10.007065], [1.89995, 2.311708, 9.608697], [3.157905, 4.357594, 8.815309], [1.890894, 6.418334, 8.139703], [3.161682, 1.055237, 7.803877], [1.897813, 3.035869, 7.186685], [4.424474, 4.939923, 5.730493], [3.158344, 7.022572, 6.111757], [3.160066, 2.800671, 5.092281], [3.167109, 9.430809, 15.17323], [4.424474, 3.960499, 15.896485], [3.150361, 6.10564, 16.389654], [4.424474, 8.188534, 16.946173], [3.156064, 2.678491, 17.590921], [4.424474, 4.822128, 18.182854], [3.158203, 6.925458, 18.740491], [4.424474, 9.013305, 19.348972], [5.691276, 1.139679, 0.336963], [6.955054, 3.248127, 0.91997], [5.689352, 5.340942, 1.522836], [6.954867, 7.458363, 2.099003], [5.68987, 1.985911, 2.701046], [6.953229, 4.076853, 3.318253], [5.690017, 6.181085, 3.860141], [6.95414, 0.742147, 4.460299], [4.424474, 7.30403, 14.539697], [4.424474, 3.348247, 13.568323], [3.114226, 5.204621, 14.149463], [5.766534, 6.598869, 12.310186], [4.424474, 8.860332, 12.198348], [5.715091, 3.688291, 11.404898], [4.424474, 5.583732, 10.517133], [5.718195, 7.67143, 10.007065], [4.424474, 2.32923, 9.591121], [5.691043, 4.357594, 8.815309], [4.424474, 6.428343, 8.149201], [5.687266, 1.055237, 7.803877], [4.424474, 3.043259, 7.18706], [6.953901, 4.935839, 5.727034], [5.690605, 7.022572, 6.111757], [5.688883, 2.800671, 5.092281]]}}, {"cell": "Σ9(221) tilt boundary with one Pb", "site": "in place of one Cu, 0.3 Å from site 5, with like sites only 2.53 Å apart, 13 neighbours at 2.60–3.20 Å and the next at 3.73", "energy_from_the_grain_eV": -0.555, "k_mesh": [4, 4, 2], "energy_eV": -641880.9229407976, "stress_GPa": [[-0.7353, -0.0, -0.0], [-0.0, -1.8134, -0.3169], [-0.0, -0.3169, -2.4174]], "total_site_moment_bohr_magnetons": 0.0, "start_made_by": "relaxation in the learned potential PET-OMat", "start_angstrom": {"symbols": ["Cu", "Cu", "Cu", "Cu", "Cu", "Cu", "Cu", "Cu", "Cu", "Cu", "Cu", "Cu", "Cu", "Cu", "Cu", "Cu", "Cu", "Cu", "Cu", "Cu", "Cu", "Cu", "Cu", "Cu", "Cu", "Cu", "Cu", "Cu", "Cu", "Cu", "Cu", "Cu", "Cu", "Cu", "Cu", "Cu", "Cu", "Cu", "Cu", "Cu", "Cu", "Cu", "Cu", "Cu", "Cu", "Cu", "Cu", "Cu", "Cu", "Cu", "Cu", "Cu", "Cu", "Cu", "Cu", "Cu", "Cu", "Cu", "Cu", "Cu", "Cu", "Cu", "Cu", "Cu", "Cu", "Cu", "Cu", "Cu", "Cu", "Cu", "Cu", "Cu", "Cu", "Cu", "Cu", "Cu", "Cu", "Cu", "Cu", "Cu", "Cu", "Cu", "Cu", "Cu", "Cu", "Cu", "Cu", "Cu", "Cu", "Cu", "Cu", "Cu", "Cu", "Cu", "Cu", "Pb"], "cell": [[7.587539, 0.0, 0.0], [0.0, 7.587539, 0.0], [0.0, 2.402721, 19.598203]], "positions": [[5.689064, 9.351362, 15.143781], [6.954973, 3.908908, 15.769435], [5.689064, 6.014897, 16.29736], [6.953872, 8.101833, 16.911503], [5.689064, 2.619061, 17.512985], [6.955043, 4.743453, 18.094834], [5.689064, 6.831884, 18.684438], [6.954024, 8.927241, 19.276675], [0.632527, 1.067364, 0.27568], [1.895295, 3.167751, 0.882178], [0.638543, 5.253138, 1.473099], [1.895295, 7.386324, 2.043377], [0.634561, 1.915873, 2.657571], [1.895295, 3.974014, 3.311806], [0.649961, 6.097098, 3.808193], [1.895295, 0.676206, 4.407582], [6.954363, 7.300554, 14.519027], [6.95597, 3.088413, 13.514077], [5.689064, 5.156409, 13.909381], [0.631056, 7.039257, 12.430294], [6.95202, 9.025639, 11.864105], [0.633911, 3.674655, 11.47915], [6.956113, 5.729515, 10.79956], [0.626191, 7.782181, 10.024363], [6.95935, 2.402647, 9.656392], [0.649207, 4.544949, 9.088263], [6.953909, 6.501052, 8.194206], [0.6307, 1.18665, 7.759053], [7.024082, 3.340696, 7.423982], [1.895295, 4.952364, 5.669407], [0.648467, 7.051077, 6.132689], [0.703006, 2.723689, 5.208464], [0.630791, 9.351531, 15.150053], [1.895295, 3.908736, 15.768684], [0.631829, 6.015251, 16.298275], [1.895295, 8.104406, 16.918836], [0.630988, 2.622518, 17.523033], [1.895295, 4.744062, 18.100135], [0.631917, 6.836051, 18.690284], [1.895295, 8.938035, 19.292618], [3.158063, 1.067364, 0.27568], [4.421011, 3.164749, 0.871099], [3.152046, 5.253138, 1.473099], [4.422027, 7.358677, 2.00423], [3.156028, 1.915873, 2.657571], [4.406045, 4.001807, 3.27104], [3.140629, 6.097098, 3.808193], [4.363279, 0.553934, 4.321821], [1.895295, 7.301664, 14.520106], [1.895295, 3.078888, 13.511504], [0.632879, 5.159757, 13.899471], [3.159534, 7.039257, 12.430294], [1.895295, 9.031539, 11.83512], [3.156678, 3.674655, 11.47915], [1.895295, 5.743585, 10.806472], [3.164398, 7.782181, 10.024363], [1.895295, 2.40228, 9.616476], [3.141383, 4.544949, 9.088263], [1.895295, 6.524476, 8.20926], [3.15989, 1.18665, 7.759053], [1.895295, 3.288351, 7.343098], [4.394761, 5.010545, 5.695073], [3.142123, 7.051077, 6.132689], [3.087584, 2.723689, 5.208464], [3.159799, 9.351531, 15.150053], [4.423155, 3.908908, 15.769435], [3.158761, 6.015251, 16.298275], [4.424256, 8.101833, 16.911503], [3.159602, 2.622518, 17.523033], [4.423086, 4.743453, 18.094834], [3.158673, 6.836051, 18.690284], [4.424104, 8.927241, 19.276675], [5.689064, 1.058419, 0.251696], [6.957117, 3.164749, 0.871099], [5.689064, 5.245622, 1.465534], [6.956102, 7.358677, 2.00423], [5.689064, 1.880677, 2.59723], [6.972083, 4.001807, 3.27104], [5.689064, 6.090073, 3.810363], [7.01485, 0.553934, 4.321821], [4.423765, 7.300554, 14.519027], [4.422158, 3.088413, 13.514077], [3.15771, 5.159757, 13.899471], [5.689064, 7.024419, 12.435992], [4.426109, 9.025639, 11.864105], [5.689064, 3.675444, 11.483762], [4.422015, 5.729515, 10.79956], [5.689064, 7.763363, 10.058212], [4.418778, 2.402647, 9.656392], [5.689064, 4.531045, 9.080187], [4.424219, 6.501052, 8.194206], [5.689064, 1.174127, 7.856695], [4.354046, 3.340696, 7.423982], [6.983368, 5.010545, 5.695073], [5.689064, 7.072462, 6.130398], [5.689064, 2.555735, 5.324166]]}, "relaxed_by_dft_angstrom": {"symbols": ["Cu", "Cu", "Cu", "Cu", "Cu", "Cu", "Cu", "Cu", "Cu", "Cu", "Cu", "Cu", "Cu", "Cu", "Cu", "Cu", "Cu", "Cu", "Cu", "Cu", "Cu", "Cu", "Cu", "Cu", "Cu", "Cu", "Cu", "Cu", "Cu", "Cu", "Cu", "Cu", "Cu", "Cu", "Cu", "Cu", "Cu", "Cu", "Cu", "Cu", "Cu", "Cu", "Cu", "Cu", "Cu", "Cu", "Cu", "Cu", "Cu", "Cu", "Cu", "Cu", "Cu", "Cu", "Cu", "Cu", "Cu", "Cu", "Cu", "Cu", "Cu", "Cu", "Cu", "Cu", "Cu", "Cu", "Cu", "Cu", "Cu", "Cu", "Cu", "Cu", "Cu", "Cu", "Cu", "Cu", "Cu", "Cu", "Cu", "Cu", "Cu", "Cu", "Cu", "Cu", "Cu", "Cu", "Cu", "Cu", "Cu", "Cu", "Cu", "Cu", "Cu", "Cu", "Cu", "Pb"], "cell": [[7.587539, 0.0, 0.0], [0.0, 7.587539, 0.0], [0.0, 2.402721, 19.598203]], "positions": [[5.689064, 9.35642, 15.143851], [6.955208, 3.909198, 15.767788], [5.689064, 6.01522, 16.299314], [6.953945, 8.104585, 16.909408], [5.689064, 2.62129, 17.511332], [6.954927, 4.743879, 18.096959], [5.689064, 6.833063, 18.681607], [6.954014, 8.929459, 19.276039], [0.631944, 1.066313, 0.276918], [1.895295, 3.163818, 0.887342], [0.638154, 5.254616, 1.468074], [1.895295, 7.390536, 2.047578], [0.635154, 1.912267, 2.663432], [1.895295, 3.981474, 3.301349], [0.64961, 6.099968, 3.806504], [1.895295, 0.666362, 4.415242], [6.954208, 7.29998, 14.521421], [6.956934, 3.095022, 13.510408], [5.689064, 5.160244, 13.917607], [0.631382, 7.037823, 12.427513], [6.95201, 9.030077, 11.863666], [0.634552, 3.678649, 11.471509], [6.956028, 5.733341, 10.788909], [0.62529, 7.789881, 10.032567], [6.958637, 2.403517, 9.654279], [0.649863, 4.541554, 9.083105], [6.954295, 6.504772, 8.210379], [0.63212, 1.176795, 7.769757], [7.027857, 3.334554, 7.421959], [1.895295, 4.942878, 5.658538], [0.650494, 7.033583, 6.142895], [0.705902, 2.730533, 5.190349], [0.630453, 9.355964, 15.150245], [1.895295, 3.909484, 15.769073], [0.631607, 6.016431, 16.301837], [1.895295, 8.107983, 16.918171], [0.63124, 2.623549, 17.521408], [1.895295, 4.744885, 18.103963], [0.631907, 6.836107, 18.689826], [1.895295, 8.939842, 19.293962], [3.158646, 1.066313, 0.276918], [4.421841, 3.163499, 0.87438], [3.152436, 5.254616, 1.468074], [4.422367, 7.359639, 2.00892], [3.155435, 1.912267, 2.663432], [4.404571, 4.00531, 3.2632], [3.14098, 6.099968, 3.806504], [4.366977, 0.545187, 4.331205], [1.895295, 7.301378, 14.523697], [1.895295, 3.086874, 13.509802], [0.632849, 5.165219, 13.912115], [3.159208, 7.037823, 12.427513], [1.895295, 9.036753, 11.836868], [3.156037, 3.678649, 11.471509], [1.895295, 5.7477, 10.796008], [3.1653, 7.789881, 10.032567], [1.895295, 2.402434, 9.614123], [3.140726, 4.541554, 9.083105], [1.895295, 6.531873, 8.227987], [3.158469, 1.176795, 7.769757], [1.895295, 3.277963, 7.337118], [4.389312, 5.001543, 5.681757], [3.140095, 7.033583, 6.142895], [3.084688, 2.730533, 5.190349], [3.160137, 9.355964, 15.150245], [4.42292, 3.909198, 15.767788], [3.158982, 6.016431, 16.301837], [4.424184, 8.104585, 16.909408], [3.15935, 2.623549, 17.521408], [4.423201, 4.743879, 18.096959], [3.158682, 6.836107, 18.689826], [4.424115, 8.929459, 19.276039], [5.689064, 1.05705, 0.253591], [6.956288, 3.163499, 0.87438], [5.689064, 5.245398, 1.460217], [6.955761, 7.359639, 2.00892], [5.689064, 1.878187, 2.598519], [6.973557, 4.00531, 3.2632], [5.689064, 6.088899, 3.806276], [7.011152, 0.545187, 4.331205], [4.423921, 7.29998, 14.521421], [4.421195, 3.095022, 13.510408], [3.157741, 5.165219, 13.912115], [5.689064, 7.023546, 12.43161], [4.426118, 9.030077, 11.863666], [5.689064, 3.678874, 11.476544], [4.422101, 5.733341, 10.788909], [5.689064, 7.773176, 10.060293], [4.419492, 2.403517, 9.654279], [5.689064, 4.527672, 9.07741], [4.423834, 6.504772, 8.210379], [5.689064, 1.167841, 7.854196], [4.350272, 3.334554, 7.421959], [6.988817, 5.001543, 5.681757], [5.689064, 7.048785, 6.139156], [5.689064, 2.555554, 5.319023]]}}, {"cell": "Σ9(221) tilt boundary with one Pb", "site": "in place of one Cu, 0.3 Å from site 4, with like sites only 2.53 Å apart, 11 neighbours at 2.49–2.87 Å and the next at 3.27", "energy_from_the_grain_eV": -0.549, "k_mesh": [4, 4, 2], "energy_eV": -641880.9373019055, "stress_GPa": [[-0.5236, -0.0, -0.0], [-0.0, -2.08, 0.1715], [-0.0, 0.1715, -2.1643]], "total_site_moment_bohr_magnetons": 0.0, "start_made_by": "relaxation in the learned potential PET-OMat", "start_angstrom": {"symbols": ["Cu", "Cu", "Cu", "Cu", "Cu", "Cu", "Cu", "Cu", "Cu", "Cu", "Cu", "Cu", "Cu", "Cu", "Cu", "Cu", "Cu", "Cu", "Cu", "Cu", "Cu", "Cu", "Cu", "Cu", "Cu", "Cu", "Cu", "Cu", "Cu", "Cu", "Cu", "Cu", "Cu", "Cu", "Cu", "Cu", "Cu", "Cu", "Cu", "Cu", "Cu", "Cu", "Cu", "Cu", "Cu", "Cu", "Cu", "Cu", "Cu", "Cu", "Cu", "Cu", "Cu", "Cu", "Cu", "Cu", "Cu", "Cu", "Cu", "Cu", "Cu", "Pb", "Cu", "Cu", "Cu", "Cu", "Cu", "Cu", "Cu", "Cu", "Cu", "Cu", "Cu", "Cu", "Cu", "Cu", "Cu", "Cu", "Cu", "Cu", "Cu", "Cu", "Cu", "Cu", "Cu", "Cu", "Cu", "Cu", "Cu", "Cu", "Cu", "Cu", "Cu", "Cu", "Cu", "Cu"], "cell": [[7.587539, 0.0, 0.0], [0.0, 7.587539, 0.0], [0.0, 2.402721, 19.598203]], "positions": [[5.688312, 9.376454, 15.147715], [6.955862, 3.923717, 15.793336], [5.689406, 6.066053, 16.299187], [6.953491, 8.140194, 16.906246], [5.689844, 2.653963, 17.537304], [6.95315, 4.794304, 18.098846], [5.688219, 6.889446, 18.693517], [6.953931, 8.977442, 19.296119], [0.630705, 1.126073, 0.268353], [1.896564, 3.231688, 0.876624], [0.630705, 5.305167, 1.49011], [1.890875, 7.444118, 2.020968], [0.630705, 1.992362, 2.631051], [1.899998, 4.040318, 3.322222], [0.630705, 6.17361, 3.803948], [1.86726, 0.731298, 4.34423], [6.958125, 7.341672, 14.455587], [6.955863, 3.100873, 13.51194], [5.691334, 5.150592, 13.987844], [0.630705, 6.877354, 12.348285], [6.957835, 8.945728, 11.937238], [0.630705, 3.627304, 11.466073], [6.953912, 5.620373, 10.652125], [0.630705, 7.729236, 10.044088], [6.966596, 2.351797, 9.673915], [0.630705, 4.402685, 8.92693], [6.958713, 6.430067, 8.174469], [0.630705, 1.097515, 7.812004], [6.955226, 3.120007, 7.254886], [1.818585, 4.966787, 5.688263], [0.630705, 7.089555, 6.091433], [0.630705, 2.751659, 5.137107], [0.630705, 9.37644, 15.150936], [1.893087, 3.923717, 15.793336], [0.630705, 6.063129, 16.289464], [1.895458, 8.140194, 16.906246], [0.630705, 2.653217, 17.535766], [1.8958, 4.794304, 18.098846], [0.630705, 6.887712, 18.688634], [1.895018, 8.977442, 19.296119], [3.160548, 1.122289, 0.275211], [4.424475, 3.226769, 0.875041], [3.158713, 5.309492, 1.493855], [4.424475, 7.436685, 2.030195], [3.15853, 1.979893, 2.642928], [4.424475, 4.03415, 3.29612], [3.136408, 6.197186, 3.810484], [4.424475, 0.720103, 4.354821], [1.890824, 7.341672, 14.455587], [1.893086, 3.100873, 13.51194], [0.630705, 5.15765, 13.958614], [3.15198, 6.858247, 12.387288], [1.891114, 8.945728, 11.937238], [3.156471, 3.615601, 11.471148], [1.895038, 5.620373, 10.652125], [3.150506, 7.717057, 10.136556], [1.882353, 2.351797, 9.673915], [3.173918, 4.38679, 8.944639], [1.890236, 6.430067, 8.174469], [3.099108, 1.066141, 7.95542], [1.893723, 3.120007, 7.254886], [4.424475, 4.990879, 6.005112], [3.089433, 7.25539, 6.11295], [3.133647, 2.664377, 5.146756], [3.160637, 9.376454, 15.147715], [4.424475, 3.923148, 15.800496], [3.159543, 6.066053, 16.299187], [4.424475, 8.142222, 16.908117], [3.159105, 2.653963, 17.537304], [4.424475, 4.79345, 18.101372], [3.16073, 6.889446, 18.693517], [4.424475, 8.978634, 19.29736], [5.688401, 1.122289, 0.275211], [6.952385, 3.231688, 0.876624], [5.690236, 5.309492, 1.493855], [6.958074, 7.444118, 2.020968], [5.690419, 1.979893, 2.642928], [6.948951, 4.040318, 3.322222], [5.712541, 6.197186, 3.810484], [6.981689, 0.731298, 4.34423], [4.424475, 7.33851, 14.462514], [4.424475, 3.116193, 13.517159], [3.157616, 5.150592, 13.987844], [5.696969, 6.858247, 12.387288], [4.424475, 8.926314, 11.997451], [5.692478, 3.615601, 11.471148], [4.424475, 5.612477, 10.689599], [5.698443, 7.717057, 10.136556], [4.424475, 2.309705, 9.734836], [5.675031, 4.38679, 8.944639], [4.424475, 6.54225, 8.294188], [5.749841, 1.066141, 7.95542], [4.424475, 2.88822, 7.341992], [7.030364, 4.966787, 5.688263], [5.759516, 7.25539, 6.11295], [5.715302, 2.664377, 5.146756]]}, "relaxed_by_dft_angstrom": {"symbols": ["Cu", "Cu", "Cu", "Cu", "Cu", "Cu", "Cu", "Cu", "Cu", "Cu", "Cu", "Cu", "Cu", "Cu", "Cu", "Cu", "Cu", "Cu", "Cu", "Cu", "Cu", "Cu", "Cu", "Cu", "Cu", "Cu", "Cu", "Cu", "Cu", "Cu", "Cu", "Cu", "Cu", "Cu", "Cu", "Cu", "Cu", "Cu", "Cu", "Cu", "Cu", "Cu", "Cu", "Cu", "Cu", "Cu", "Cu", "Cu", "Cu", "Cu", "Cu", "Cu", "Cu", "Cu", "Cu", "Cu", "Cu", "Cu", "Cu", "Cu", "Cu", "Pb", "Cu", "Cu", "Cu", "Cu", "Cu", "Cu", "Cu", "Cu", "Cu", "Cu", "Cu", "Cu", "Cu", "Cu", "Cu", "Cu", "Cu", "Cu", "Cu", "Cu", "Cu", "Cu", "Cu", "Cu", "Cu", "Cu", "Cu", "Cu", "Cu", "Cu", "Cu", "Cu", "Cu", "Cu"], "cell": [[7.587539, 0.0, 0.0], [0.0, 7.587539, 0.0], [0.0, 2.402721, 19.598203]], "positions": [[5.689011, 9.383449, 15.147846], [6.955444, 3.926474, 15.790892], [5.689196, 6.0676, 16.301012], [6.953488, 8.144721, 16.907566], [5.690099, 2.655718, 17.534308], [6.953072, 4.795102, 18.100795], [5.688293, 6.890326, 18.692629], [6.954199, 8.97923, 19.298091], [0.630705, 1.123659, 0.269635], [1.896689, 3.228786, 0.879128], [0.630705, 5.303291, 1.489667], [1.890399, 7.445023, 2.026632], [0.630705, 1.988021, 2.635454], [1.898903, 4.042526, 3.31262], [0.630705, 6.177567, 3.806101], [1.869569, 0.729166, 4.356365], [6.957945, 7.341914, 14.465113], [6.95673, 3.10922, 13.507258], [5.69126, 5.157799, 13.991986], [0.630705, 6.882127, 12.354094], [6.957469, 8.952934, 11.930439], [0.630705, 3.622142, 11.452789], [6.954023, 5.619837, 10.65462], [0.630705, 7.732152, 10.057142], [6.965727, 2.346159, 9.665716], [0.630705, 4.400755, 8.927129], [6.961095, 6.439446, 8.201613], [0.630705, 1.084153, 7.821299], [6.961047, 3.106115, 7.253455], [1.816157, 4.954433, 5.678311], [0.630705, 7.072966, 6.100959], [0.630705, 2.754976, 5.122491], [0.630705, 9.382239, 15.150746], [1.893506, 3.926474, 15.790892], [0.630705, 6.064455, 16.294795], [1.895461, 8.144721, 16.907566], [0.630705, 2.656173, 17.533427], [1.895877, 4.795102, 18.100795], [0.630705, 6.888479, 18.68905], [1.89475, 8.97923, 19.298091], [3.160392, 1.119941, 0.274809], [4.424475, 3.223888, 0.876789], [3.159571, 5.309716, 1.489492], [4.424475, 7.437357, 2.035444], [3.158766, 1.975352, 2.645471], [4.424475, 4.034326, 3.284177], [3.134457, 6.200215, 3.806764], [4.424475, 0.722943, 4.364729], [1.891005, 7.341914, 14.465113], [1.892219, 3.10922, 13.507258], [0.630705, 5.164896, 13.970794], [3.151707, 6.867243, 12.387826], [1.89148, 8.952934, 11.930439], [3.156624, 3.610393, 11.459179], [1.894927, 5.619837, 10.65462], [3.150837, 7.716233, 10.132696], [1.883222, 2.346159, 9.665716], [3.169978, 4.381305, 8.951494], [1.887854, 6.439446, 8.201613], [3.106575, 1.062027, 7.948409], [1.887902, 3.106115, 7.253455], [4.424475, 4.985665, 5.990379], [3.085023, 7.240157, 6.119544], [3.130724, 2.673651, 5.133016], [3.159938, 9.383449, 15.147846], [4.424475, 3.925948, 15.7981], [3.159754, 6.0676, 16.301012], [4.424475, 8.146534, 16.906867], [3.158851, 2.655718, 17.534308], [4.424475, 4.794968, 18.102989], [3.160656, 6.890326, 18.692629], [4.424475, 8.981202, 19.297235], [5.688558, 1.119941, 0.274809], [6.95226, 3.228786, 0.879128], [5.689379, 5.309716, 1.489492], [6.95855, 7.445023, 2.026632], [5.690183, 1.975352, 2.645471], [6.950046, 4.042526, 3.31262], [5.714492, 6.200215, 3.806764], [6.97938, 0.729166, 4.356365], [4.424475, 7.341181, 14.468236], [4.424475, 3.121732, 13.512247], [3.157689, 5.157799, 13.991986], [5.697242, 6.867243, 12.387826], [4.424475, 8.934221, 11.984808], [5.692325, 3.610393, 11.459179], [4.424475, 5.61178, 10.690143], [5.698113, 7.716233, 10.132696], [4.424475, 2.305363, 9.724976], [5.678971, 4.381305, 8.951494], [4.424475, 6.528035, 8.303431], [5.742374, 1.062027, 7.948409], [4.424475, 2.891475, 7.342485], [7.032792, 4.954433, 5.678311], [5.763927, 7.240157, 6.119544], [5.718225, 2.673651, 5.133016]]}}, {"cell": "clean Σ5(100) twist boundary", "dft_version": "0.2.0", "k_mesh": [4, 4, 2], "energy_eV": -663116.5369925527, "stress_GPa": [[1.9178, -0.0, -0.0], [-0.0, 1.9178, -0.0], [-0.0, -0.0, 0.3681]], "total_site_moment_bohr_magnetons": 0.0, "start_made_by": "relaxation in the learned potential PET-OMat", "start_angstrom": {"symbols": ["Cu", "Cu", "Cu", "Cu", "Cu", "Cu", "Cu", "Cu", "Cu", "Cu", "Cu", "Cu", "Cu", "Cu", "Cu", "Cu", "Cu", "Cu", "Cu", "Cu", "Cu", "Cu", "Cu", "Cu", "Cu", "Cu", "Cu", "Cu", "Cu", "Cu", "Cu", "Cu", "Cu", "Cu", "Cu", "Cu", "Cu", "Cu", "Cu", "Cu", "Cu", "Cu", "Cu", "Cu", "Cu", "Cu", "Cu", "Cu", "Cu", "Cu", "Cu", "Cu", "Cu", "Cu", "Cu", "Cu", "Cu", "Cu", "Cu", "Cu", "Cu", "Cu", "Cu", "Cu", "Cu", "Cu", "Cu", "Cu", "Cu", "Cu", "Cu", "Cu", "Cu", "Cu", "Cu", "Cu", "Cu", "Cu", "Cu", "Cu", "Cu", "Cu", "Cu", "Cu", "Cu", "Cu", "Cu", "Cu", "Cu", "Cu", "Cu", "Cu", "Cu", "Cu", "Cu", "Cu", "Cu", "Cu", "Cu", "Cu"], "cell": [[7.587539, -2.52918, 0.0], [2.52918, 7.587539, 0.0], [0.0, 0.0, 18.470154]], "positions": [[7.261656, 2.404228, 14.941692], [2.287667, 2.34322, 14.941692], [2.275986, 4.945088, 14.718425], [9.851844, 5.017777, 14.941692], [7.407034, -0.10159, 14.941692], [8.618643, 3.662441, 16.676034], [3.520868, 3.698556, 16.676034], [6.051698, 1.131611, 16.676034], [1.011396, 1.151319, 16.74681], [8.616992, 1.171027, 16.676034], [9.851674, 4.936952, 0.010568], [7.326209, -0.10142, 0.010568], [7.342481, 2.404058, 0.010568], [2.287837, 2.424045, 0.010568], [2.275986, 4.945088, 0.010568], [1.011396, 1.151319, 1.74448], [8.616992, 1.171027, 1.815255], [8.618643, 3.662441, 1.815255], [3.520868, 3.698556, 1.815255], [6.051698, 1.131611, 1.815255], [2.287667, 2.34322, 3.549598], [2.275986, 4.945088, 3.772865], [4.793484, 2.488598, 3.549598], [7.407034, -0.10159, 3.549598], [7.261656, 2.404228, 3.549598], [8.144241, 2.110033, 12.784675], [2.581862, 3.225805, 12.784675], [9.557648, 4.135192, 12.784675], [6.524449, 0.192605, 12.784675], [1.011396, 1.151319, 13.007942], [2.275986, 4.945088, 10.979556], [4.32593, 3.430202, 11.050332], [6.320052, 1.936674, 11.050332], [8.348638, 0.365964, 11.050332], [7.81358, 3.930795, 11.050332], [6.58921, 0.144246, 9.245645], [1.011396, 1.151319, 9.245645], [8.07948, 2.158392, 9.245645], [2.533503, 3.161043, 9.245645], [9.606008, 4.199954, 9.245645], [8.348638, 0.365964, 7.440958], [2.755221, 1.401616, 7.440958], [2.275986, 4.945088, 7.511734], [4.32593, 3.430202, 7.440958], [6.320052, 1.936674, 7.440958], [2.581862, 3.225805, 5.706615], [9.557648, 4.135192, 5.706615], [6.524449, 0.192605, 5.706615], [1.011396, 1.151319, 5.483348], [8.144241, 2.110033, 5.706615], [2.203297, -0.124952, 14.941692], [7.346026, 4.872399, 14.941692], [4.805165, -0.113271, 14.718425], [4.793484, 2.488598, 14.941692], [4.877854, 4.956769, 14.941692], [3.560284, 1.133261, 16.676034], [6.050047, -1.359803, 16.676034], [3.522518, 6.18997, 16.676034], [6.069755, 3.680498, 16.74681], [6.087813, 6.229386, 16.676034], [4.793315, 2.407773, 0.010568], [4.797029, 4.956939, 0.010568], [2.284122, -0.125121, 0.010568], [7.346196, 4.953224, 0.010568], [4.805165, -0.113271, 0.010568], [6.069755, 3.680498, 1.74448], [6.087813, 6.229386, 1.815255], [3.560284, 1.133261, 1.815255], [6.050047, -1.359803, 1.815255], [3.522518, 6.18997, 1.815255], [7.346026, 4.872399, 3.549598], [4.805165, -0.113271, 3.772865], [9.851844, 5.017777, 3.549598], [4.877854, 4.956769, 3.549598], [2.203297, -0.124952, 3.549598], [3.085882, -0.419147, 12.784675], [7.640221, 5.754985, 12.784675], [4.499289, 1.606012, 12.784675], [3.995269, 5.250964, 12.784675], [6.069755, 3.680498, 13.007942], [4.805165, -0.113271, 10.979556], [6.85511, -1.628157, 11.050332], [3.790872, 6.995033, 11.050332], [5.819459, 5.424323, 11.050332], [2.755221, 1.401616, 11.050332], [4.060031, 5.202605, 9.245645], [6.069755, 3.680498, 9.245645], [3.021121, -0.370788, 9.245645], [7.591862, 5.690223, 9.245645], [4.547649, 1.670774, 9.245645], [5.819459, 5.424323, 7.440958], [7.81358, 3.930795, 7.440958], [4.805165, -0.113271, 7.511734], [6.85511, -1.628157, 7.440958], [3.790872, 6.995033, 7.440958], [7.640221, 5.754985, 5.706615], [4.499289, 1.606012, 5.706615], [3.995269, 5.250964, 5.706615], [6.069755, 3.680498, 5.483348], [3.085882, -0.419147, 5.706615]]}, "relaxed_by_dft_angstrom": {"symbols": ["Cu", "Cu", "Cu", "Cu", "Cu", "Cu", "Cu", "Cu", "Cu", "Cu", "Cu", "Cu", "Cu", "Cu", "Cu", "Cu", "Cu", "Cu", "Cu", "Cu", "Cu", "Cu", "Cu", "Cu", "Cu", "Cu", "Cu", "Cu", "Cu", "Cu", "Cu", "Cu", "Cu", "Cu", "Cu", "Cu", "Cu", "Cu", "Cu", "Cu", "Cu", "Cu", "Cu", "Cu", "Cu", "Cu", "Cu", "Cu", "Cu", "Cu", "Cu", "Cu", "Cu", "Cu", "Cu", "Cu", "Cu", "Cu", "Cu", "Cu", "Cu", "Cu", "Cu", "Cu", "Cu", "Cu", "Cu", "Cu", "Cu", "Cu", "Cu", "Cu", "Cu", "Cu", "Cu", "Cu", "Cu", "Cu", "Cu", "Cu", "Cu", "Cu", "Cu", "Cu", "Cu", "Cu", "Cu", "Cu", "Cu", "Cu", "Cu", "Cu", "Cu", "Cu", "Cu", "Cu", "Cu", "Cu", "Cu", "Cu"], "cell": [[7.587539, -2.52918, 0.0], [2.52918, 7.587539, 0.0], [0.0, 0.0, 18.470154]], "positions": [[7.261656, 2.404228, 14.941692], [2.287667, 2.34322, 14.941692], [2.275986, 4.945088, 14.718425], [9.851844, 5.017777, 14.941692], [7.407034, -0.10159, 14.941692], [8.618643, 3.662441, 16.676035], [3.520868, 3.698556, 16.676035], [6.051698, 1.131611, 16.676035], [1.011396, 1.151319, 16.74681], [8.616992, 1.171027, 16.676035], [9.851674, 4.936952, 0.010568], [7.326209, -0.10142, 0.010568], [7.342481, 2.404058, 0.010568], [2.287836, 2.424045, 0.010568], [2.275986, 4.945088, 0.010568], [1.011396, 1.151319, 1.744479], [8.616992, 1.171027, 1.815255], [8.618643, 3.662441, 1.815255], [3.520868, 3.698556, 1.815255], [6.051698, 1.131611, 1.815255], [2.287667, 2.34322, 3.549598], [2.275986, 4.945088, 3.772865], [4.793484, 2.488598, 3.549598], [7.407034, -0.10159, 3.549598], [7.261656, 2.404228, 3.549598], [8.144241, 2.110032, 12.784675], [2.581862, 3.225805, 12.784675], [9.557649, 4.135192, 12.784675], [6.524449, 0.192605, 12.784675], [1.011396, 1.151319, 13.007942], [2.275986, 4.945088, 10.979556], [4.32593, 3.430202, 11.050332], [6.320052, 1.936674, 11.050332], [8.348638, 0.365964, 11.050332], [7.81358, 3.930795, 11.050332], [6.58921, 0.144246, 9.245645], [1.011396, 1.151319, 9.245645], [8.07948, 2.158392, 9.245645], [2.533503, 3.161043, 9.245645], [9.606008, 4.199954, 9.245645], [8.348638, 0.365964, 7.440958], [2.755221, 1.401616, 7.440958], [2.275986, 4.945088, 7.511733], [4.32593, 3.430202, 7.440958], [6.320052, 1.936674, 7.440958], [2.581862, 3.225805, 5.706615], [9.557649, 4.135192, 5.706615], [6.524449, 0.192605, 5.706615], [1.011396, 1.151319, 5.483348], [8.144241, 2.110032, 5.706615], [2.203297, -0.124952, 14.941692], [7.346026, 4.872399, 14.941692], [4.805165, -0.113271, 14.718425], [4.793484, 2.488598, 14.941692], [4.877854, 4.956769, 14.941692], [3.560283, 1.133261, 16.676035], [6.050047, -1.359803, 16.676035], [3.522518, 6.18997, 16.676035], [6.069755, 3.680498, 16.74681], [6.087813, 6.229386, 16.676035], [4.793315, 2.407773, 0.010568], [4.797029, 4.956939, 0.010568], [2.284122, -0.125122, 0.010568], [7.346196, 4.953224, 0.010568], [4.805165, -0.113271, 0.010568], [6.069755, 3.680498, 1.744479], [6.087813, 6.229386, 1.815255], [3.560283, 1.133261, 1.815255], [6.050047, -1.359803, 1.815255], [3.522518, 6.18997, 1.815255], [7.346026, 4.872399, 3.549598], [4.805165, -0.113271, 3.772865], [9.851844, 5.017777, 3.549598], [4.877854, 4.956769, 3.549598], [2.203297, -0.124952, 3.549598], [3.085882, -0.419147, 12.784675], [7.640221, 5.754985, 12.784675], [4.499289, 1.606012, 12.784675], [3.995269, 5.250964, 12.784675], [6.069755, 3.680498, 13.007942], [4.805165, -0.113271, 10.979556], [6.85511, -1.628158, 11.050332], [3.790872, 6.995033, 11.050332], [5.819459, 5.424323, 11.050332], [2.755221, 1.401616, 11.050332], [4.060031, 5.202605, 9.245645], [6.069755, 3.680498, 9.245645], [3.02112, -0.370788, 9.245645], [7.591862, 5.690223, 9.245645], [4.547648, 1.670774, 9.245645], [5.819459, 5.424323, 7.440958], [7.81358, 3.930795, 7.440958], [4.805165, -0.113271, 7.511733], [6.85511, -1.628158, 7.440958], [3.790872, 6.995033, 7.440958], [7.640221, 5.754985, 5.706615], [4.499289, 1.606012, 5.706615], [3.995269, 5.250964, 5.706615], [6.069755, 3.680498, 5.483348], [3.085882, -0.419147, 5.706615]]}}, {"cell": "Σ5(100) twist boundary with one Pb", "site": "in place of one Cu, 0.0 Å from site 2, 12 neighbours at 2.72–2.75 Å and the next at 3.49", "energy_from_the_grain_eV": -1.014, "k_mesh": [4, 4, 2], "energy_eV": -668405.5595551238, "stress_GPa": [[0.3256, 0.0, 0.0], [0.0, 0.3256, -0.0], [0.0, -0.0, -1.346]], "total_site_moment_bohr_magnetons": 0.0, "start_made_by": "relaxation in the learned potential PET-OMat", "start_angstrom": {"symbols": ["Cu", "Cu", "Cu", "Cu", "Cu", "Cu", "Cu", "Cu", "Cu", "Cu", "Cu", "Cu", "Cu", "Cu", "Cu", "Cu", "Cu", "Cu", "Cu", "Cu", "Cu", "Pb", "Cu", "Cu", "Cu", "Cu", "Cu", "Cu", "Cu", "Cu", "Cu", "Cu", "Cu", "Cu", "Cu", "Cu", "Cu", "Cu", "Cu", "Cu", "Cu", "Cu", "Cu", "Cu", "Cu", "Cu", "Cu", "Cu", "Cu", "Cu", "Cu", "Cu", "Cu", "Cu", "Cu", "Cu", "Cu", "Cu", "Cu", "Cu", "Cu", "Cu", "Cu", "Cu", "Cu", "Cu", "Cu", "Cu", "Cu", "Cu", "Cu", "Cu", "Cu", "Cu", "Cu", "Cu", "Cu", "Cu", "Cu", "Cu", "Cu", "Cu", "Cu", "Cu", "Cu", "Cu", "Cu", "Cu", "Cu", "Cu", "Cu", "Cu", "Cu", "Cu", "Cu", "Cu", "Cu", "Cu", "Cu", "Cu"], "cell": [[7.587539, -2.52918, 0.0], [2.52918, 7.587539, 0.0], [0.0, 0.0, 18.470154]], "positions": [[7.261035, 2.406806, 14.932426], [2.289273, 2.34535, 14.932426], [2.276703, 4.948557, 14.715746], [9.851671, 5.022584, 14.932426], [7.412771, -0.097661, 14.92983], [8.620885, 3.666587, 16.656468], [3.520059, 3.701347, 16.656468], [6.049354, 1.133168, 16.646856], [1.012113, 1.154788, 16.721467], [8.617032, 1.17602, 16.656468], [9.857865, 4.953657, -0.029985], [7.314561, -0.098538, -0.030057], [7.329962, 2.413, -0.029985], [2.283079, 2.414277, -0.029985], [2.276703, 4.948557, -0.017232], [1.012113, 1.154788, 1.719798], [8.568283, 1.147748, 1.728787], [8.592612, 3.715336, 1.728787], [3.548332, 3.652598, 1.728787], [6.027097, 1.146818, 1.787442], [2.269438, 2.20938, 3.583283], [2.276703, 4.948557, 3.795106], [4.726321, 2.479838, 3.544555], [7.395523, -0.030241, 3.544555], [7.125065, 2.426642, 3.583283], [8.148568, 2.113286, 12.789457], [2.582794, 3.232884, 12.789457], [9.558151, 4.13505, 12.789457], [6.524177, 0.201543, 12.78891], [1.012113, 1.154788, 13.010347], [2.276703, 4.948557, 10.991517], [4.324734, 3.434657, 11.066797], [6.321369, 1.944547, 11.069994], [8.350342, 0.371346, 11.066797], [7.816211, 3.933277, 11.066797], [6.586793, 0.148447, 9.285232], [1.012113, 1.154788, 9.278969], [8.081303, 2.160795, 9.269991], [2.535285, 3.165618, 9.269991], [9.60566, 4.202316, 9.269991], [8.342507, 0.358314, 7.490691], [2.772942, 1.389875, 7.494541], [2.276703, 4.948557, 7.532075], [4.337766, 3.426822, 7.490691], [6.30556, 1.923138, 7.494541], [2.57464, 3.149638, 5.79957], [9.566305, 4.218296, 5.79957], [6.524299, 0.169088, 5.729072], [1.012113, 1.154788, 5.533193], [8.065323, 2.12144, 5.79957], [2.198994, -0.121944, 14.92983], [7.347204, 4.870848, 14.92983], [4.805882, -0.109802, 14.706074], [4.793741, 2.497086, 14.92983], [4.87991, 4.961128, 14.932426], [3.562912, 1.133669, 16.646856], [6.048853, -1.353274, 16.646856], [3.523912, 6.191914, 16.656468], [6.070472, 3.683967, 16.721467], [6.091591, 6.234766, 16.646856], [4.794617, 2.398876, -0.030057], [4.810983, 4.954934, -0.029985], [2.297204, -0.121067, -0.030057], [7.346327, 4.969058, -0.030057], [4.805882, -0.109802, -0.022322], [6.070472, 3.683967, 1.719798], [6.113848, 6.221116, 1.787442], [3.549262, 1.111412, 1.787442], [6.062503, -1.331017, 1.787442], [3.572662, 6.220186, 1.728787], [7.414624, 4.888096, 3.544555], [4.805882, -0.109802, 3.775528], [9.871507, 5.158554, 3.583283], [5.01588, 4.941292, 3.583283], [2.216242, -0.189364, 3.544555], [3.087587, -0.421148, 12.78891], [7.646408, 5.759442, 12.78891], [4.494537, 1.608492, 12.78891], [3.992376, 5.254648, 12.789457], [6.070472, 3.683967, 13.010347], [4.805882, -0.109802, 11.003469], [6.860231, -1.62529, 11.069994], [3.790603, 6.996588, 11.066797], [5.819575, 5.423387, 11.069994], [2.751533, 1.405685, 11.069994], [4.059642, 5.207139, 9.269991], [6.070472, 3.683967, 9.278969], [3.024972, -0.368052, 9.285232], [7.593312, 5.696826, 9.285232], [4.547632, 1.671108, 9.285232], [5.835384, 5.444796, 7.494541], [7.803179, 3.941112, 7.490691], [4.805882, -0.109802, 7.544999], [6.838822, -1.60948, 7.494541], [3.798438, 7.00962, 7.490691], [7.613953, 5.75932, 5.729072], [4.526992, 1.608614, 5.729072], [4.075622, 5.246494, 5.79957], [6.070472, 3.683967, 5.533193], [3.087466, -0.388693, 5.729072]]}, "relaxed_by_dft_angstrom": {"symbols": ["Cu", "Cu", "Cu", "Cu", "Cu", "Cu", "Cu", "Cu", "Cu", "Cu", "Cu", "Cu", "Cu", "Cu", "Cu", "Cu", "Cu", "Cu", "Cu", "Cu", "Cu", "Pb", "Cu", "Cu", "Cu", "Cu", "Cu", "Cu", "Cu", "Cu", "Cu", "Cu", "Cu", "Cu", "Cu", "Cu", "Cu", "Cu", "Cu", "Cu", "Cu", "Cu", "Cu", "Cu", "Cu", "Cu", "Cu", "Cu", "Cu", "Cu", "Cu", "Cu", "Cu", "Cu", "Cu", "Cu", "Cu", "Cu", "Cu", "Cu", "Cu", "Cu", "Cu", "Cu", "Cu", "Cu", "Cu", "Cu", "Cu", "Cu", "Cu", "Cu", "Cu", "Cu", "Cu", "Cu", "Cu", "Cu", "Cu", "Cu", "Cu", "Cu", "Cu", "Cu", "Cu", "Cu", "Cu", "Cu", "Cu", "Cu", "Cu", "Cu", "Cu", "Cu", "Cu", "Cu", "Cu", "Cu", "Cu", "Cu"], "cell": [[7.587539, -2.52918, 0.0], [2.52918, 7.587539, 0.0], [0.0, 0.0, 18.470154]], "positions": [[7.261424, 2.407507, 14.931511], [2.288573, 2.34574, 14.931511], [2.276703, 4.948557, 14.717875], [9.852372, 5.022195, 14.931511], [7.41267, -0.096483, 14.930549], [8.620307, 3.667342, 16.656142], [3.520637, 3.700592, 16.656142], [6.047098, 1.137083, 16.645204], [1.012113, 1.154788, 16.723158], [8.616276, 1.175443, 16.656142], [9.858045, 4.952518, -0.029375], [7.311594, -0.094429, -0.031875], [7.331101, 2.41318, -0.029375], [2.2829, 2.415416, -0.029375], [2.276703, 4.948557, -0.019216], [1.012113, 1.154788, 1.713654], [8.564304, 1.145186, 1.728194], [8.590051, 3.719315, 1.728194], [3.550893, 3.64862, 1.728194], [6.02467, 1.149263, 1.787588], [2.266876, 2.207789, 3.581044], [2.276703, 4.948557, 3.785547], [4.729122, 2.478163, 3.546339], [7.393848, -0.033042, 3.546339], [7.123474, 2.429204, 3.581044], [8.148876, 2.113375, 12.789107], [2.582704, 3.233191, 12.789107], [9.55824, 4.134743, 12.789107], [6.525478, 0.199961, 12.789063], [1.012113, 1.154788, 13.009007], [2.276703, 4.948557, 10.987537], [4.324878, 3.43656, 11.067678], [6.320619, 1.942667, 11.069912], [8.352245, 0.371202, 11.067678], [7.816067, 3.931374, 11.067678], [6.589368, 0.146968, 9.286534], [1.012113, 1.154788, 9.27975], [8.079218, 2.158223, 9.271358], [2.537857, 3.163533, 9.271358], [9.603088, 4.204401, 9.271358], [8.344917, 0.35744, 7.491225], [2.775604, 1.391459, 7.495413], [2.276703, 4.948557, 7.540993], [4.338639, 3.429233, 7.491225], [6.307143, 1.920476, 7.495413], [2.578619, 3.150075, 5.799534], [9.562325, 4.217859, 5.799534], [6.524365, 0.164124, 5.730814], [1.012113, 1.154788, 5.535867], [8.06576, 2.117461, 5.799534], [2.199095, -0.123122, 14.930549], [7.348382, 4.870949, 14.930549], [4.805882, -0.109802, 14.707265], [4.792563, 2.496985, 14.930549], [4.87952, 4.960427, 14.931511], [3.558997, 1.131413, 16.645204], [6.052767, -1.351018, 16.645204], [3.524668, 6.192492, 16.656142], [6.070472, 3.683967, 16.723158], [6.093847, 6.230852, 16.645204], [4.790509, 2.39591, -0.031875], [4.809844, 4.954754, -0.029375], [2.30017, -0.125176, -0.031875], [7.350436, 4.972024, -0.031875], [4.805882, -0.109802, -0.024995], [6.070472, 3.683967, 1.713654], [6.116275, 6.218671, 1.787588], [3.546817, 1.108985, 1.787588], [6.064947, -1.32859, 1.787588], [3.57664, 6.222748, 1.728194], [7.411822, 4.889771, 3.546339], [4.805882, -0.109802, 3.77334], [9.874069, 5.160145, 3.581044], [5.017471, 4.93873, 3.581044], [2.217917, -0.186562, 3.546339], [3.086287, -0.419566, 12.789063], [7.644826, 5.758141, 12.789063], [4.496119, 1.609793, 12.789063], [3.992068, 5.254559, 12.789107], [6.070472, 3.683967, 13.009007], [4.805882, -0.109802, 11.00193], [6.858352, -1.624539, 11.069912], [3.7887, 6.996732, 11.067678], [5.820326, 5.425267, 11.069912], [2.753412, 1.404934, 11.069912], [4.061726, 5.209711, 9.271358], [6.070472, 3.683967, 9.27975], [3.022397, -0.366573, 9.286534], [7.591833, 5.694251, 9.286534], [4.549111, 1.673683, 9.286534], [5.833801, 5.447458, 7.495413], [7.802305, 3.938701, 7.491225], [4.805882, -0.109802, 7.550961], [6.836161, -1.611064, 7.495413], [3.796027, 7.010494, 7.491225], [7.608989, 5.759254, 5.730814], [4.531956, 1.60868, 5.730814], [4.075185, 5.250473, 5.799534], [6.070472, 3.683967, 5.535867], [3.0874, -0.383729, 5.730814]]}}, {"cell": "Σ5(100) twist boundary with one Pb", "site": "in place of one Cu, 0.2 Å from site 4, 12 neighbours at 2.72–2.74 Å and the next at 3.50", "energy_from_the_grain_eV": -1.0, "k_mesh": [4, 4, 2], "energy_eV": -668405.5416398413, "stress_GPa": [[-0.1844, 0.0, 0.0], [0.0, -0.1844, -0.0], [0.0, -0.0, -1.4129]], "total_site_moment_bohr_magnetons": 0.0, "start_made_by": "relaxation in the learned potential PET-OMat", "start_angstrom": {"symbols": ["Cu", "Cu", "Cu", "Cu", "Cu", "Cu", "Cu", "Cu", "Cu", "Cu", "Cu", "Cu", "Cu", "Cu", "Cu", "Cu", "Cu", "Cu", "Cu", "Cu", "Cu", "Cu", "Cu", "Cu", "Cu", "Cu", "Cu", "Cu", "Cu", "Cu", "Cu", "Cu", "Cu", "Cu", "Cu", "Cu", "Cu", "Cu", "Cu", "Cu", "Cu", "Cu", "Cu", "Cu", "Cu", "Cu", "Cu", "Cu", "Cu", "Cu", "Cu", "Cu", "Cu", "Cu", "Cu", "Cu", "Cu", "Cu", "Cu", "Cu", "Cu", "Cu", "Cu", "Cu", "Cu", "Cu", "Cu", "Cu", "Cu", "Cu", "Cu", "Cu", "Cu", "Cu", "Cu", "Cu", "Cu", "Cu", "Cu", "Cu", "Cu", "Cu", "Cu", "Cu", "Cu", "Cu", "Cu", "Cu", "Cu", "Cu", "Cu", "Cu", "Pb", "Cu", "Cu", "Cu", "Cu", "Cu", "Cu", "Cu"], "cell": [[7.587539, -2.52918, 0.0], [2.52918, 7.587539, 0.0], [0.0, 0.0, 18.470154]], "positions": [[7.256031, 2.408451, 14.978618], [2.287628, 2.340346, 14.978618], [2.276703, 4.948557, 14.755916], [9.853316, 5.027587, 14.978618], [7.408286, -0.095309, 14.974347], [8.621772, 3.666119, 16.694364], [3.519172, 3.701814, 16.694364], [6.049329, 1.132959, 16.699586], [1.012113, 1.154787, 16.766136], [8.617499, 1.176907, 16.694364], [9.856461, 4.937896, 0.01489], [7.331537, -0.098284, 0.015758], [7.345722, 2.411597, 0.01489], [2.284483, 2.430037, 0.01489], [2.276703, 4.948557, 0.019201], [1.012113, 1.154787, 1.756387], [8.614552, 1.170788, 1.809811], [8.615652, 3.669066, 1.809811], [3.525292, 3.698867, 1.809811], [6.071154, 1.156362, 1.792248], [2.260155, 2.383688, 3.518387], [2.276703, 4.948557, 3.758983], [4.779663, 2.483919, 3.593582], [7.399604, -0.083584, 3.593582], [7.299373, 2.435924, 3.518387], [8.145893, 2.113211, 12.839172], [2.582868, 3.230208, 12.839172], [9.558076, 4.137726, 12.839172], [6.522037, 0.198871, 12.829445], [1.012113, 1.154787, 13.055026], [2.276703, 4.948557, 11.04745], [4.318504, 3.436078, 11.119477], [6.32078, 1.946355, 11.110475], [8.351763, 0.377575, 11.119477], [7.82244, 3.931855, 11.119477], [6.62323, 0.170956, 9.326611], [1.012113, 1.154787, 9.330036], [8.096535, 2.195426, 9.305536], [2.500654, 3.18085, 9.305536], [9.640291, 4.187084, 9.305536], [8.243401, 0.437751, 7.435168], [2.595539, 1.477637, 7.503421], [2.276703, 4.948557, 7.549599], [4.258328, 3.327716, 7.435168], [6.393322, 2.10054, 7.503421], [2.443663, 3.253335, 5.719866], [9.697281, 4.114599, 5.719866], [6.067375, 1.159338, 5.24855], [1.012113, 1.154787, 5.497952], [8.169019, 2.252417, 5.719866], [2.203478, -0.124297, 14.974347], [7.349556, 4.875332, 14.974347], [4.805882, -0.109803, 14.752756], [4.791388, 2.492601, 14.974347], [4.884913, 4.959482, 14.978618], [3.56312, 1.133644, 16.699586], [6.048644, -1.35325, 16.699586], [3.523445, 6.191026, 16.694364], [6.070472, 3.683967, 16.766136], [6.091615, 6.234974, 16.699586], [4.794363, 2.415852, 0.015758], [4.795222, 4.956337, 0.01489], [2.280227, -0.121322, 0.015758], [7.346581, 4.952081, 0.015758], [4.805882, -0.109803, 0.032914], [6.070472, 3.683967, 1.756387], [6.069791, 6.211572, 1.792248], [3.539717, 1.155469, 1.792248], [6.072047, -1.375074, 1.792248], [3.526392, 6.197146, 1.809811], [7.361281, 4.884014, 3.593582], [4.805882, -0.109803, 3.52228], [9.880789, 4.984245, 3.518387], [4.841571, 4.932009, 3.518387], [2.21216, -0.136021, 3.593582], [3.089728, -0.418476, 12.829445], [7.643736, 5.761582, 12.829445], [4.497209, 1.606352, 12.829445], [3.995051, 5.254722, 12.839172], [6.070472, 3.683967, 13.055026], [4.805882, -0.109803, 11.029486], [6.86204, -1.624701, 11.110475], [3.789181, 6.990358, 11.119477], [5.820164, 5.421578, 11.110475], [2.749724, 1.405095, 11.110475], [4.044409, 5.172508, 9.305536], [6.070472, 3.683967, 9.330036], [2.988534, -0.390562, 9.326611], [7.615821, 5.660388, 9.326611], [4.525123, 1.707545, 9.326611], [5.747622, 5.267393, 7.503421], [7.882616, 4.040217, 7.435168], [4.805882, -0.109803, 7.290994], [7.016225, -1.697243, 7.503421], [3.897543, 6.930182, 7.435168], [8.604203, 6.216243, 5.24855], [3.536741, 1.15169, 5.24855], [3.971925, 5.115517, 5.719866], [6.070472, 3.683967, 5.497952], [3.544389, -1.378944, 5.24855]]}, "relaxed_by_dft_angstrom": {"symbols": ["Cu", "Cu", "Cu", "Cu", "Cu", "Cu", "Cu", "Cu", "Cu", "Cu", "Cu", "Cu", "Cu", "Cu", "Cu", "Cu", "Cu", "Cu", "Cu", "Cu", "Cu", "Cu", "Cu", "Cu", "Cu", "Cu", "Cu", "Cu", "Cu", "Cu", "Cu", "Cu", "Cu", "Cu", "Cu", "Cu", "Cu", "Cu", "Cu", "Cu", "Cu", "Cu", "Cu", "Cu", "Cu", "Cu", "Cu", "Cu", "Cu", "Cu", "Cu", "Cu", "Cu", "Cu", "Cu", "Cu", "Cu", "Cu", "Cu", "Cu", "Cu", "Cu", "Cu", "Cu", "Cu", "Cu", "Cu", "Cu", "Cu", "Cu", "Cu", "Cu", "Cu", "Cu", "Cu", "Cu", "Cu", "Cu", "Cu", "Cu", "Cu", "Cu", "Cu", "Cu", "Cu", "Cu", "Cu", "Cu", "Cu", "Cu", "Cu", "Cu", "Pb", "Cu", "Cu", "Cu", "Cu", "Cu", "Cu", "Cu"], "cell": [[7.587539, -2.52918, 0.0], [2.52918, 7.587539, 0.0], [0.0, 0.0, 18.470154]], "positions": [[7.257119, 2.406024, 14.978846], [2.290055, 2.341434, 14.978846], [2.276703, 4.948557, 14.75646], [9.850889, 5.026499, 14.978846], [7.407206, -0.097999, 14.976095], [8.62021, 3.665627, 16.692112], [3.520734, 3.702306, 16.692112], [6.048602, 1.133334, 16.701922], [1.012113, 1.154787, 16.767849], [8.617991, 1.175345, 16.692112], [9.855464, 4.936486, 0.012164], [7.333088, -0.096034, 0.015774], [7.347132, 2.410599, 0.012164], [2.28548, 2.431447, 0.012164], [2.276703, 4.948557, 0.014468], [1.012113, 1.154787, 1.75154], [8.616395, 1.171002, 1.807971], [8.615867, 3.667223, 1.807971], [3.525077, 3.70071, 1.807971], [6.073526, 1.160188, 1.789214], [2.259011, 2.383669, 3.52197], [2.276703, 4.948557, 3.758277], [4.782343, 2.478968, 3.580071], [7.394653, -0.086264, 3.580071], [7.299354, 2.437068, 3.52197], [8.144095, 2.121705, 12.838255], [2.574375, 3.22841, 12.838255], [9.56657, 4.139523, 12.838255], [6.523364, 0.203435, 12.833649], [1.012113, 1.154787, 13.052552], [2.276703, 4.948557, 11.044472], [4.312495, 3.434028, 11.118448], [6.316014, 1.946648, 11.113166], [8.349713, 0.383584, 11.118448], [7.828449, 3.933905, 11.118448], [6.624697, 0.172734, 9.329752], [1.012113, 1.154787, 9.331011], [8.091572, 2.196921, 9.307106], [2.499159, 3.175887, 9.307106], [9.641786, 4.192046, 9.307106], [8.25923, 0.434709, 7.451308], [2.599145, 1.476701, 7.50017], [2.276703, 4.948557, 7.557773], [4.26137, 3.343545, 7.451308], [6.392386, 2.096934, 7.50017], [2.451819, 3.254104, 5.725923], [9.689125, 4.113829, 5.725923], [6.064934, 1.160497, 5.237755], [1.012113, 1.154787, 5.497752], [8.169789, 2.24426, 5.725923], [2.204558, -0.121606, 14.976095], [7.346866, 4.876412, 14.976095], [4.805882, -0.109803, 14.753111], [4.794079, 2.491521, 14.976095], [4.883825, 4.961909, 14.978846], [3.562746, 1.132917, 16.701922], [6.049019, -1.352522, 16.701922], [3.522953, 6.192588, 16.692112], [6.070472, 3.683967, 16.767849], [6.092342, 6.2346, 16.701922], [4.792113, 2.417403, 0.015774], [4.793812, 4.957334, 0.012164], [2.278676, -0.123572, 0.015774], [7.348831, 4.95053, 0.015774], [4.805882, -0.109803, 0.037539], [6.070472, 3.683967, 1.75154], [6.067418, 6.207746, 1.789214], [3.535892, 1.157841, 1.789214], [6.075872, -1.377447, 1.789214], [3.524549, 6.196931, 1.807971], [7.358601, 4.888966, 3.580071], [4.805882, -0.109803, 3.506864], [9.881933, 4.984265, 3.52197], [4.841591, 4.930865, 3.52197], [2.217111, -0.133342, 3.580071], [3.0884, -0.423041, 12.833649], [7.6483, 5.760254, 12.833649], [4.492644, 1.607679, 12.833649], [3.996849, 5.246229, 12.838255], [6.070472, 3.683967, 13.052552], [4.805882, -0.109803, 11.037351], [6.862333, -1.619935, 11.113166], [3.791231, 6.984349, 11.118448], [5.82493, 5.421286, 11.113166], [2.749432, 1.400329, 11.113166], [4.049372, 5.171013, 9.307106], [6.070472, 3.683967, 9.331011], [2.987067, -0.392339, 9.329752], [7.617598, 5.658921, 9.329752], [4.523346, 1.709012, 9.329752], [5.748558, 5.271, 7.50017], [7.879574, 4.024389, 7.451308], [4.805882, -0.109803, 7.293494], [7.012619, -1.696307, 7.50017], [3.881715, 6.933225, 7.451308], [8.605362, 6.218684, 5.237755], [3.535582, 1.149249, 5.237755], [3.971155, 5.123673, 5.725923], [6.070472, 3.683967, 5.497752], [3.54683, -1.380103, 5.237755]]}}], "run_times": ["r²SCAN equation of state in the DFT code (1 atoms): 16 s on 16 vCPUs (Intel Xeon).", "vibrations with the learned potential PET-OMat (108 atoms): 66 s on 16 vCPUs (Intel Xeon).", "search for sites, and vibrations, with the learned potential PET-OMat, 4 runs (88 to 108 atoms): 86 to 276 s each on 16 vCPUs (AMD EPYC, Intel Xeon).", "r²SCAN relaxation, 13 runs (88 to 108 atoms): 35 to 562 s each on 16 vCPUs (AMD EPYC).", "search for the boundary's structure with the learned potential PET-OMat, 3 runs (88 to 100 atoms): 44 to 54 s each on 16 vCPUs (Intel Xeon)."]}